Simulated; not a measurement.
{"material": "W in Ag at 450 K", "family": "solutes at the grain boundaries of a chip's metals", "design": {"metal": "Ag", "solute": "W", "kelvin": 450}, "subject": "A solute's segregation to high-angle grain boundaries of a metal", "method": "The DFT code: r²SCAN with PAW at 420 eV and Gaussian smearing of 0.2 eV, extrapolated to none, with spin where the host is Ni, and a starting spin on solutes that may keep one. One solute lies in a cube of 108 atoms, or at one of three high-angle boundaries in a periodic bicrystal of 88 to 100. The learned potential PET-OMat (or PET-MAD, for O and F in Ni) picks up to four sites at each, and DFT relaxes them. The boundaries' widths, the harmonic vibrations and the thermal expansion come from such a potential. White and Coghlan's isotherm combines the sites. Each energy is corrected, from DFT's stress, for the strain that the cell would release if the grain could swell or the boundary widen. The boundary's stiffness is the potential's.", "check_against_measurements": {"summary": "Fourteen pairs, eleven in Cu or Ni and one each in Al, Pt and Nb, were compared with tracer diffusion, Auger spectra, microanalysis and boundary energies (among them Divinski and co-workers' on Ag, Bi, Ge and Ni in Cu), whose methods can differ by 0.3 eV, and by 0.9 for Fe in Cu. The change between two solutes, which was tested only in Cu and Ni, was 0.28 eV off, against 0.46 for predicting no change (in Cu alone, 0.27 against 0.34), with 17 of 18 large changes in the right direction, and our values were on average 0.2 eV too strong, and up to 0.5, or 0.7 for Co in Nb, a metal that isn't offered because one of our boundaries in it is unsound. The measured values were about 0.6 of ours, so the error grows with the strength, and none stronger than −1.1 eV was checked outside Fe. In Fe, which isn't offered, ten pairs did worse than predicting no change (0.55 against 0.35). Six more pairs, whose measurements are probably only bounds, came out 0.2 to 0.7 eV stronger than those, and nothing checks a solute in Ag, the deepest site or the added volume. The clean boundaries' energies, which the reports print, failed a check against hot metals (0.92 J/m² in Cu, against 0.63).", "properties": {"free energy of segregation to the boundaries": {"bar": "missed, with an error in a change of 0.28 eV on the fourteen pairs that we picked after seeing the measurements and before calculating, which is just at the bar and beats the 0.46 of predicting no change, and of 0.47 eV, with 12 of 18 large changes in the right direction, under the rules as first written, where predicting no change gives 0.39", "least_change_taken_as_resolved": "0.55 eV"}}, "failed": {"a clean boundary's energy": "an error in a change of 0.60 in the logarithm, against a bar of 0.30 and 0.50 for predicting no change"}}, "limits": "Three ordered boundaries stand for a polycrystal's. The sites fill independently, so solutes neither attract nor repel one another, beyond their own images 7 to 10 Å away. Whether the solute would dissolve or precipitate isn't tested. A site is set aside if the boundary rebuilds around it and stays so without the solute. In the small cell one grain can slide about 1 Å towards a solute. Such sites are kept, and their number is rough. A solute with no preference comes out near −0.05 eV, since the sites that are counted can make several monolayers. A solute with spin starts from one state in each cell, and no lower one is sought. In test cells of non-magnetic metals, of which only Cu's had a grain boundary, other starts lowered none by more than 0.13 eV, except Co in Au (0.7 eV).", "values": [{"property": "volume that one dissolved atom adds", "value": -0.34, "unit": "Å³"}, {"property": "free energy of segregation to the boundaries", "value": -0.033, "unit": "eV"}, {"property": "segregation energy at the deepest site that was calculated", "value": -0.082, "unit": "eV"}], "free_energy_of_segregation_eV_by_kelvin": {"400": -0.036, "500": -0.03, "600": -0.026, "700": -0.024, "800": -0.023, "900": -0.024}, "report": "Ag is fcc here, with a = 4.105 Å and a bulk modulus of 102 GPa.\nIn the grain, W (in place of one Ag, 12 neighbours at 2.89 Å and the next at 4.11, +2.0 µB) changes the volume by -0.34 Å³, or -2% of one Ag atom's. The learned potential PET-OMat relaxed that cell, and r²SCAN relaxed it further.\nThe energy to move one W from the grain to each site, without vibrations, so that a negative one attracts it. The learned potential PET-OMat picked and first relaxed these sites, and r²SCAN in the DFT code relaxed them further wherever its forces asked for that. A site's number names a place in that clean boundary, and is the same for every solute in this metal. Its count can take in other sites that are nearly alike.\n  Σ5(210) tilt, clean 0.58 J/m² at 0 K:\n    -0.04 eV, counted as 10.6 sites/nm² (in place of one Ag, 0.0 Å from site 6, 12 neighbours at 2.77–2.95 Å and the next at 4.07, +1.6 µB)\n    +0.02 eV, counted as 10.6 sites/nm² (in place of one Ag, 0.0 Å from site 4, 12 neighbours at 2.80–2.98 Å and the next at 3.98, +1.8 µB)\n    +0.11 eV, counted as 10.6 sites/nm² (in place of one Ag, 0.1 Å from site 2, 11 neighbours at 2.81–2.95 Å and the next at 3.87, +2.0 µB)\n    +0.44 eV, counted as 5.3 sites/nm² (interstitial, 11 neighbours at 2.64–3.20 Å and the next at 4.17, +1.3 µB)\n  Σ9(221) tilt, clean 0.45 J/m² at 0 K:\n    +0.07 eV, counted as 15.8 sites/nm² (in place of one Ag, 0.0 Å from site 8, with like sites only 2.90 Å apart, 12 neighbours at 2.84–2.92 Å and the next at 4.03, +1.9 µB)\n    +0.15 eV, counted as 7.9 sites/nm² (in place of one Ag, 0.0 Å from site 4, with like sites only 2.90 Å apart, 11 neighbours at 2.86–2.93 Å and the next at 3.59, +2.2 µB)\n    +0.16 eV, counted as 7.9 sites/nm² (in place of one Ag, 0.0 Å from site 7, with like sites only 2.90 Å apart, 11 neighbours at 2.84–2.92 Å and the next at 4.08, +2.1 µB)\n  Σ5(100) twist, clean 0.47 J/m² at 0 K:\n    -0.08 eV, counted as 23.7 sites/nm² (in place of one Ag, 0.0 Å from site 3, with like sites only 2.85 Å apart, 12 neighbours at 2.84–2.99 Å and the next at 4.06, +1.7 µB)\n    +0.09 eV, counted as 4.7 sites/nm² (in place of one Ag, 0.0 Å from site 2, 12 neighbours at 2.97–3.01 Å and the next at 4.05, +2.4 µB)\n    +0.17 eV, counted as 19.0 sites/nm² (in place of one Ag, 0.1 Å from site 1, with like sites only 2.71 Å apart, 10 neighbours at 2.69–2.94 Å and the next at 3.69, +1.9 µB)\nTo the three boundaries together, at 450 K and a quarter of a monolayer, the free energy of segregation is -0.03 eV. It would be -0.07 without the vibrations and thermal expansion, which are the learned potential's, on the structures that it relaxed.", "cells": [{"cell": "clean grain", "dft_version": "0.2.0", "k_mesh": [6, 6, 6], "energy_eV": -821225.5032094361, "stress_GPa": [[0.0319, -0.0, 0.0], [-0.0, 0.0319, -0.0], [0.0, -0.0, 0.0319]], "total_site_moment_bohr_magnetons": 0.0, "start_made_by": "the ideal lattice", "start_angstrom": {"symbols": ["Ag", "Ag", "Ag", "Ag", "Ag", "Ag", "Ag", "Ag", "Ag", "Ag", "Ag", "Ag", "Ag", "Ag", "Ag", "Ag", "Ag", "Ag", "Ag", "Ag", "Ag", "Ag", "Ag", "Ag", "Ag", "Ag", "Ag", "Ag", "Ag", "Ag", "Ag", "Ag", "Ag", "Ag", "Ag", "Ag", "Ag", "Ag", "Ag", "Ag", "Ag", "Ag", "Ag", "Ag", "Ag", "Ag", "Ag", "Ag", "Ag", "Ag", "Ag", "Ag", "Ag", "Ag", "Ag", "Ag", "Ag", "Ag", "Ag", "Ag", "Ag", "Ag", "Ag", "Ag", "Ag", "Ag", "Ag", "Ag", "Ag", "Ag", "Ag", "Ag", "Ag", "Ag", "Ag", "Ag", "Ag", "Ag", "Ag", "Ag", "Ag", "Ag", "Ag", "Ag", "Ag", "Ag", "Ag", "Ag", "Ag", "Ag", "Ag", "Ag", "Ag", "Ag", "Ag", "Ag", "Ag", "Ag", "Ag", "Ag", "Ag", "Ag", "Ag", "Ag", "Ag", "Ag", "Ag", "Ag"], "cell": [[12.3144, 0.0, 0.0], [0.0, 12.3144, 0.0], [0.0, 0.0, 12.3144]], "positions": [[0.0, 0.0, 0.0], [0.0, 2.0524, 2.0524], [2.0524, 0.0, 2.0524], [2.0524, 2.0524, 0.0], [0.0, 0.0, 4.1048], [0.0, 2.0524, 6.1572], [2.0524, 0.0, 6.1572], [2.0524, 2.0524, 4.1048], [0.0, 0.0, 8.2096], [0.0, 2.0524, 10.262], [2.0524, 0.0, 10.262], [2.0524, 2.0524, 8.2096], [0.0, 4.1048, 0.0], [0.0, 6.1572, 2.0524], [2.0524, 4.1048, 2.0524], [2.0524, 6.1572, 0.0], [0.0, 4.1048, 4.1048], [0.0, 6.1572, 6.1572], [2.0524, 4.1048, 6.1572], [2.0524, 6.1572, 4.1048], [0.0, 4.1048, 8.2096], [0.0, 6.1572, 10.262], [2.0524, 4.1048, 10.262], [2.0524, 6.1572, 8.2096], [0.0, 8.2096, 0.0], [0.0, 10.262, 2.0524], [2.0524, 8.2096, 2.0524], [2.0524, 10.262, 0.0], [0.0, 8.2096, 4.1048], [0.0, 10.262, 6.1572], [2.0524, 8.2096, 6.1572], [2.0524, 10.262, 4.1048], [0.0, 8.2096, 8.2096], [0.0, 10.262, 10.262], [2.0524, 8.2096, 10.262], [2.0524, 10.262, 8.2096], [4.1048, 0.0, 0.0], [4.1048, 2.0524, 2.0524], [6.1572, 0.0, 2.0524], [6.1572, 2.0524, 0.0], [4.1048, 0.0, 4.1048], [4.1048, 2.0524, 6.1572], [6.1572, 0.0, 6.1572], [6.1572, 2.0524, 4.1048], [4.1048, 0.0, 8.2096], [4.1048, 2.0524, 10.262], [6.1572, 0.0, 10.262], [6.1572, 2.0524, 8.2096], [4.1048, 4.1048, 0.0], [4.1048, 6.1572, 2.0524], [6.1572, 4.1048, 2.0524], [6.1572, 6.1572, 0.0], [4.1048, 4.1048, 4.1048], [4.1048, 6.1572, 6.1572], [6.1572, 4.1048, 6.1572], [6.1572, 6.1572, 4.1048], [4.1048, 4.1048, 8.2096], [4.1048, 6.1572, 10.262], [6.1572, 4.1048, 10.262], [6.1572, 6.1572, 8.2096], [4.1048, 8.2096, 0.0], [4.1048, 10.262, 2.0524], [6.1572, 8.2096, 2.0524], [6.1572, 10.262, 0.0], [4.1048, 8.2096, 4.1048], [4.1048, 10.262, 6.1572], [6.1572, 8.2096, 6.1572], [6.1572, 10.262, 4.1048], [4.1048, 8.2096, 8.2096], [4.1048, 10.262, 10.262], [6.1572, 8.2096, 10.262], [6.1572, 10.262, 8.2096], [8.2096, 0.0, 0.0], [8.2096, 2.0524, 2.0524], [10.262, 0.0, 2.0524], [10.262, 2.0524, 0.0], [8.2096, 0.0, 4.1048], [8.2096, 2.0524, 6.1572], [10.262, 0.0, 6.1572], [10.262, 2.0524, 4.1048], [8.2096, 0.0, 8.2096], [8.2096, 2.0524, 10.262], [10.262, 0.0, 10.262], [10.262, 2.0524, 8.2096], [8.2096, 4.1048, 0.0], [8.2096, 6.1572, 2.0524], [10.262, 4.1048, 2.0524], [10.262, 6.1572, 0.0], [8.2096, 4.1048, 4.1048], [8.2096, 6.1572, 6.1572], [10.262, 4.1048, 6.1572], [10.262, 6.1572, 4.1048], [8.2096, 4.1048, 8.2096], [8.2096, 6.1572, 10.262], [10.262, 4.1048, 10.262], [10.262, 6.1572, 8.2096], [8.2096, 8.2096, 0.0], [8.2096, 10.262, 2.0524], [10.262, 8.2096, 2.0524], [10.262, 10.262, 0.0], [8.2096, 8.2096, 4.1048], [8.2096, 10.262, 6.1572], [10.262, 8.2096, 6.1572], [10.262, 10.262, 4.1048], [8.2096, 8.2096, 8.2096], [8.2096, 10.262, 10.262], [10.262, 8.2096, 10.262], [10.262, 10.262, 8.2096]]}, "relaxed_by_dft_angstrom": {"symbols": ["Ag", "Ag", "Ag", "Ag", "Ag", "Ag", "Ag", "Ag", "Ag", "Ag", "Ag", "Ag", "Ag", "Ag", "Ag", "Ag", "Ag", "Ag", "Ag", "Ag", "Ag", "Ag", "Ag", "Ag", "Ag", "Ag", "Ag", "Ag", "Ag", "Ag", "Ag", "Ag", "Ag", "Ag", "Ag", "Ag", "Ag", "Ag", "Ag", "Ag", "Ag", "Ag", "Ag", "Ag", "Ag", "Ag", "Ag", "Ag", "Ag", "Ag", "Ag", "Ag", "Ag", "Ag", "Ag", "Ag", "Ag", "Ag", "Ag", "Ag", "Ag", "Ag", "Ag", "Ag", "Ag", "Ag", "Ag", "Ag", "Ag", "Ag", "Ag", "Ag", "Ag", "Ag", "Ag", "Ag", "Ag", "Ag", "Ag", "Ag", "Ag", "Ag", "Ag", "Ag", "Ag", "Ag", "Ag", "Ag", "Ag", "Ag", "Ag", "Ag", "Ag", "Ag", "Ag", "Ag", "Ag", "Ag", "Ag", "Ag", "Ag", "Ag", "Ag", "Ag", "Ag", "Ag", "Ag", "Ag"], "cell": [[12.3144, 0.0, 0.0], [0.0, 12.3144, 0.0], [0.0, 0.0, 12.3144]], "positions": [[0.0, 0.0, 0.0], [0.0, 2.0524, 2.0524], [2.0524, 0.0, 2.0524], [2.0524, 2.0524, 0.0], [0.0, 0.0, 4.1048], [0.0, 2.0524, 6.1572], [2.0524, 0.0, 6.1572], [2.0524, 2.0524, 4.1048], [0.0, 0.0, 8.2096], [0.0, 2.0524, 10.262], [2.0524, 0.0, 10.262], [2.0524, 2.0524, 8.2096], [0.0, 4.1048, 0.0], [0.0, 6.1572, 2.0524], [2.0524, 4.1048, 2.0524], [2.0524, 6.1572, 0.0], [0.0, 4.1048, 4.1048], [0.0, 6.1572, 6.1572], [2.0524, 4.1048, 6.1572], [2.0524, 6.1572, 4.1048], [0.0, 4.1048, 8.2096], [0.0, 6.1572, 10.262], [2.0524, 4.1048, 10.262], [2.0524, 6.1572, 8.2096], [0.0, 8.2096, 0.0], [0.0, 10.262, 2.0524], [2.0524, 8.2096, 2.0524], [2.0524, 10.262, 0.0], [0.0, 8.2096, 4.1048], [0.0, 10.262, 6.1572], [2.0524, 8.2096, 6.1572], [2.0524, 10.262, 4.1048], [0.0, 8.2096, 8.2096], [0.0, 10.262, 10.262], [2.0524, 8.2096, 10.262], [2.0524, 10.262, 8.2096], [4.1048, 0.0, 0.0], [4.1048, 2.0524, 2.0524], [6.1572, 0.0, 2.0524], [6.1572, 2.0524, 0.0], [4.1048, 0.0, 4.1048], [4.1048, 2.0524, 6.1572], [6.1572, 0.0, 6.1572], [6.1572, 2.0524, 4.1048], [4.1048, 0.0, 8.2096], [4.1048, 2.0524, 10.262], [6.1572, 0.0, 10.262], [6.1572, 2.0524, 8.2096], [4.1048, 4.1048, 0.0], [4.1048, 6.1572, 2.0524], [6.1572, 4.1048, 2.0524], [6.1572, 6.1572, 0.0], [4.1048, 4.1048, 4.1048], [4.1048, 6.1572, 6.1572], [6.1572, 4.1048, 6.1572], [6.1572, 6.1572, 4.1048], [4.1048, 4.1048, 8.2096], [4.1048, 6.1572, 10.262], [6.1572, 4.1048, 10.262], [6.1572, 6.1572, 8.2096], [4.1048, 8.2096, 0.0], [4.1048, 10.262, 2.0524], [6.1572, 8.2096, 2.0524], [6.1572, 10.262, 0.0], [4.1048, 8.2096, 4.1048], [4.1048, 10.262, 6.1572], [6.1572, 8.2096, 6.1572], [6.1572, 10.262, 4.1048], [4.1048, 8.2096, 8.2096], [4.1048, 10.262, 10.262], [6.1572, 8.2096, 10.262], [6.1572, 10.262, 8.2096], [8.2096, 0.0, 0.0], [8.2096, 2.0524, 2.0524], [10.262, 0.0, 2.0524], [10.262, 2.0524, 0.0], [8.2096, 0.0, 4.1048], [8.2096, 2.0524, 6.1572], [10.262, 0.0, 6.1572], [10.262, 2.0524, 4.1048], [8.2096, 0.0, 8.2096], [8.2096, 2.0524, 10.262], [10.262, 0.0, 10.262], [10.262, 2.0524, 8.2096], [8.2096, 4.1048, 0.0], [8.2096, 6.1572, 2.0524], [10.262, 4.1048, 2.0524], [10.262, 6.1572, 0.0], [8.2096, 4.1048, 4.1048], [8.2096, 6.1572, 6.1572], [10.262, 4.1048, 6.1572], [10.262, 6.1572, 4.1048], [8.2096, 4.1048, 8.2096], [8.2096, 6.1572, 10.262], [10.262, 4.1048, 10.262], [10.262, 6.1572, 8.2096], [8.2096, 8.2096, 0.0], [8.2096, 10.262, 2.0524], [10.262, 8.2096, 2.0524], [10.262, 10.262, 0.0], [8.2096, 8.2096, 4.1048], [8.2096, 10.262, 6.1572], [10.262, 8.2096, 6.1572], [10.262, 10.262, 4.1048], [8.2096, 8.2096, 8.2096], [8.2096, 10.262, 10.262], [10.262, 8.2096, 10.262], [10.262, 10.262, 8.2096]]}}, {"cell": "grain with one W", "site": "in place of one Ag, 12 neighbours at 2.89 Å and the next at 4.11, +2.0 µB", "energy_from_the_grain_eV": 0.0, "dft_version": "0.2.0", "k_mesh": [6, 6, 6], "energy_eV": -824015.2347858276, "stress_GPa": [[0.0505, 0.0, -0.0], [0.0, 0.0505, -0.0], [-0.0, -0.0, 0.0505]], "total_site_moment_bohr_magnetons": 2.38, "start_made_by": "relaxation in the learned potential PET-OMat", "start_angstrom": {"symbols": ["W", "Ag", "Ag", "Ag", "Ag", "Ag", "Ag", "Ag", "Ag", "Ag", "Ag", "Ag", "Ag", "Ag", "Ag", "Ag", "Ag", "Ag", "Ag", "Ag", "Ag", "Ag", "Ag", "Ag", "Ag", "Ag", "Ag", "Ag", "Ag", "Ag", "Ag", "Ag", "Ag", "Ag", "Ag", "Ag", "Ag", "Ag", "Ag", "Ag", "Ag", "Ag", "Ag", "Ag", "Ag", "Ag", "Ag", "Ag", "Ag", "Ag", "Ag", "Ag", "Ag", "Ag", "Ag", "Ag", "Ag", "Ag", "Ag", "Ag", "Ag", "Ag", "Ag", "Ag", "Ag", "Ag", "Ag", "Ag", "Ag", "Ag", "Ag", "Ag", "Ag", "Ag", "Ag", "Ag", "Ag", "Ag", "Ag", "Ag", "Ag", "Ag", "Ag", "Ag", "Ag", "Ag", "Ag", "Ag", "Ag", "Ag", "Ag", "Ag", "Ag", "Ag", "Ag", "Ag", "Ag", "Ag", "Ag", "Ag", "Ag", "Ag", "Ag", "Ag", "Ag", "Ag", "Ag", "Ag"], "cell": [[12.3144, 0.0, 0.0], [0.0, 12.3144, 0.0], [0.0, 0.0, 12.3144]], "positions": [[0.001141, 0.002503, 0.005775], [0.001141, 2.033303, 2.036575], [2.031941, 0.002503, 2.036575], [2.031941, 2.033303, 0.005775], [0.001141, 0.002503, 4.12395], [0.001141, 2.056704, 6.162975], [2.055342, 0.002503, 6.162975], [2.051335, 2.052697, 4.108286], [0.001141, 0.002503, 8.202], [0.001141, 2.033303, 10.289375], [2.031941, 0.002503, 10.289375], [2.051335, 2.052697, 8.217664], [0.001141, 4.120678, 0.005775], [0.001141, 6.159703, 2.059976], [2.051335, 4.105014, 2.055969], [2.055342, 6.159703, 0.005775], [0.001141, 4.101254, 4.104526], [0.001141, 6.159703, 6.162975], [2.051779, 4.106109, 6.162975], [2.051779, 6.159703, 4.109381], [0.001141, 4.101254, 8.221424], [0.001141, 6.159703, 10.265975], [2.051335, 4.105014, 10.269981], [2.051779, 6.159703, 8.216569], [0.001141, 8.198728, 0.005775], [0.001141, 10.286103, 2.036575], [2.051335, 8.214392, 2.055969], [2.031941, 10.286103, 0.005775], [0.001141, 8.218152, 4.104526], [0.001141, 10.262703, 6.162975], [2.051779, 8.213297, 6.162975], [2.051335, 10.266709, 4.108286], [0.001141, 8.218152, 8.221424], [0.001141, 10.286103, 10.289375], [2.051335, 8.214392, 10.269981], [2.051335, 10.266709, 8.217664], [4.119316, 0.002503, 0.005775], [4.103652, 2.052697, 2.055969], [6.158341, 0.002503, 2.059976], [6.158341, 2.056704, 0.005775], [4.099892, 0.002503, 4.104526], [4.104748, 2.05314, 6.162975], [6.158341, 0.002503, 6.162975], [6.158341, 2.05314, 4.109381], [4.099892, 0.002503, 8.221424], [4.103652, 2.052697, 10.269981], [6.158341, 0.002503, 10.265975], [6.158341, 2.05314, 8.216569], [4.099892, 4.101254, 0.005775], [4.104748, 6.159703, 2.056412], [6.158341, 4.106109, 2.056412], [6.158341, 6.159703, 0.005775], [4.104705, 4.106066, 4.109338], [4.104516, 6.159703, 6.162975], [6.158341, 4.105877, 6.162975], [6.158341, 6.159703, 4.109149], [4.104705, 4.106066, 8.216612], [4.104748, 6.159703, 10.269538], [6.158341, 4.106109, 10.269538], [6.158341, 6.159703, 8.216801], [4.099892, 8.218152, 0.005775], [4.103652, 10.266709, 2.055969], [6.158341, 8.213297, 2.056412], [6.158341, 10.262703, 0.005775], [4.104705, 8.21334, 4.109338], [4.104748, 10.266266, 6.162975], [6.158341, 8.213529, 6.162975], [6.158341, 10.266266, 4.109381], [4.104705, 8.21334, 8.216612], [4.103652, 10.266709, 10.269981], [6.158341, 8.213297, 10.269538], [6.158341, 10.266266, 8.216569], [8.197366, 0.002503, 0.005775], [8.213031, 2.052697, 2.055969], [10.284742, 0.002503, 2.036575], [10.284742, 2.033303, 0.005775], [8.216791, 0.002503, 4.104526], [8.211935, 2.05314, 6.162975], [10.261341, 0.002503, 6.162975], [10.265348, 2.052697, 4.108286], [8.216791, 0.002503, 8.221424], [8.213031, 2.052697, 10.269981], [10.284742, 0.002503, 10.289375], [10.265348, 2.052697, 8.217664], [8.216791, 4.101254, 0.005775], [8.211935, 6.159703, 2.056412], [10.265348, 4.105014, 2.055969], [10.261341, 6.159703, 0.005775], [8.211978, 4.106066, 4.109338], [8.212167, 6.159703, 6.162975], [10.264904, 4.106109, 6.162975], [10.264904, 6.159703, 4.109381], [8.211978, 4.106066, 8.216612], [8.211935, 6.159703, 10.269538], [10.265348, 4.105014, 10.269981], [10.264904, 6.159703, 8.216569], [8.216791, 8.218152, 0.005775], [8.213031, 10.266709, 2.055969], [10.265348, 8.214392, 2.055969], [10.284742, 10.286103, 0.005775], [8.211978, 8.21334, 4.109338], [8.211935, 10.266266, 6.162975], [10.264904, 8.213297, 6.162975], [10.265348, 10.266709, 4.108286], [8.211978, 8.21334, 8.216612], [8.213031, 10.266709, 10.269981], [10.265348, 8.214392, 10.269981], [10.265348, 10.266709, 8.217664]]}, "relaxed_by_dft_angstrom": {"symbols": ["W", "Ag", "Ag", "Ag", "Ag", "Ag", "Ag", "Ag", "Ag", "Ag", "Ag", "Ag", "Ag", "Ag", "Ag", "Ag", "Ag", "Ag", "Ag", "Ag", "Ag", "Ag", "Ag", "Ag", "Ag", "Ag", "Ag", "Ag", "Ag", "Ag", "Ag", "Ag", "Ag", "Ag", "Ag", "Ag", "Ag", "Ag", "Ag", "Ag", "Ag", "Ag", "Ag", "Ag", "Ag", "Ag", "Ag", "Ag", "Ag", "Ag", "Ag", "Ag", "Ag", "Ag", "Ag", "Ag", "Ag", "Ag", "Ag", "Ag", "Ag", "Ag", "Ag", "Ag", "Ag", "Ag", "Ag", "Ag", "Ag", "Ag", "Ag", "Ag", "Ag", "Ag", "Ag", "Ag", "Ag", "Ag", "Ag", "Ag", "Ag", "Ag", "Ag", "Ag", "Ag", "Ag", "Ag", "Ag", "Ag", "Ag", "Ag", "Ag", "Ag", "Ag", "Ag", "Ag", "Ag", "Ag", "Ag", "Ag", "Ag", "Ag", "Ag", "Ag", "Ag", "Ag", "Ag", "Ag"], "cell": [[12.3144, 0.0, 0.0], [0.0, 12.3144, 0.0], [0.0, 0.0, 12.3144]], "positions": [[0.001141, 0.002503, 0.005775], [0.001141, 2.047491, 2.050763], [2.04613, 0.002503, 2.050763], [2.04613, 2.047491, 0.005775], [0.001141, 0.002503, 4.120594], [0.001141, 2.05688, 6.162975], [2.055518, 0.002503, 6.162975], [2.053214, 2.054576, 4.110505], [0.001141, 0.002503, 8.205356], [0.001141, 2.047491, 10.275187], [2.04613, 0.002503, 10.275187], [2.053214, 2.054576, 8.215445], [0.001141, 4.117322, 0.005775], [0.001141, 6.159703, 2.060152], [2.053214, 4.107233, 2.057848], [2.055518, 6.159703, 0.005775], [0.001141, 4.104849, 4.108121], [0.001141, 6.159703, 6.162975], [2.05328, 4.10785, 6.162975], [2.05328, 6.159703, 4.111122], [0.001141, 4.104849, 8.217829], [0.001141, 6.159703, 10.265798], [2.053214, 4.107233, 10.268102], [2.05328, 6.159703, 8.214828], [0.001141, 8.202084, 0.005775], [0.001141, 10.271915, 2.050763], [2.053214, 8.212173, 2.057848], [2.04613, 10.271915, 0.005775], [0.001141, 8.214557, 4.108121], [0.001141, 10.262526, 6.162975], [2.05328, 8.211556, 6.162975], [2.053214, 10.26483, 4.110505], [0.001141, 8.214557, 8.217829], [0.001141, 10.271915, 10.275187], [2.053214, 8.212173, 10.268102], [2.053214, 10.26483, 8.215445], [4.11596, 0.002503, 0.005775], [4.105871, 2.054576, 2.057848], [6.158341, 0.002503, 2.060152], [6.158341, 2.05688, 0.005775], [4.103487, 0.002503, 4.108121], [4.106488, 2.054642, 6.162975], [6.158341, 0.002503, 6.162975], [6.158341, 2.054642, 4.111122], [4.103487, 0.002503, 8.217829], [4.105871, 2.054576, 10.268102], [6.158341, 0.002503, 10.265798], [6.158341, 2.054642, 8.214828], [4.103487, 4.104849, 0.005775], [4.106488, 6.159703, 2.057914], [6.158341, 4.10785, 2.057914], [6.158341, 6.159703, 0.005775], [4.106198, 4.10756, 4.110832], [4.105594, 6.159703, 6.162975], [6.158341, 4.106956, 6.162975], [6.158341, 6.159703, 4.110228], [4.106198, 4.10756, 8.215118], [4.106488, 6.159703, 10.268036], [6.158341, 4.10785, 10.268036], [6.158341, 6.159703, 8.215722], [4.103487, 8.214557, 0.005775], [4.105871, 10.26483, 2.057848], [6.158341, 8.211556, 2.057914], [6.158341, 10.262526, 0.005775], [4.106198, 8.211846, 4.110832], [4.106488, 10.264764, 6.162975], [6.158341, 8.21245, 6.162975], [6.158341, 10.264764, 4.111122], [4.106198, 8.211846, 8.215118], [4.105871, 10.26483, 10.268102], [6.158341, 8.211556, 10.268036], [6.158341, 10.264764, 8.214828], [8.200722, 0.002503, 0.005775], [8.210811, 2.054576, 2.057848], [10.270553, 0.002503, 2.050763], [10.270553, 2.047491, 0.005775], [8.213196, 0.002503, 4.108121], [8.210194, 2.054642, 6.162975], [10.261164, 0.002503, 6.162975], [10.263469, 2.054576, 4.110505], [8.213196, 0.002503, 8.217829], [8.210811, 2.054576, 10.268102], [10.270553, 0.002503, 10.275187], [10.263469, 2.054576, 8.215445], [8.213196, 4.104849, 0.005775], [8.210194, 6.159703, 2.057914], [10.263469, 4.107233, 2.057848], [10.261164, 6.159703, 0.005775], [8.210484, 4.10756, 4.110832], [8.211089, 6.159703, 6.162975], [10.263402, 4.10785, 6.162975], [10.263402, 6.159703, 4.111122], [8.210484, 4.10756, 8.215118], [8.210194, 6.159703, 10.268036], [10.263469, 4.107233, 10.268102], [10.263402, 6.159703, 8.214828], [8.213196, 8.214557, 0.005775], [8.210811, 10.26483, 2.057848], [10.263469, 8.212173, 2.057848], [10.270553, 10.271915, 0.005775], [8.210484, 8.211846, 4.110832], [8.210194, 10.264764, 6.162975], [10.263402, 8.211556, 6.162975], [10.263469, 10.26483, 4.110505], [8.210484, 8.211846, 8.215118], [8.210811, 10.26483, 10.268102], [10.263469, 8.212173, 10.268102], [10.263469, 10.26483, 8.215445]]}}, {"cell": "clean Σ5(210) tilt boundary", "dft_version": "0.2.0", "k_mesh": [4, 4, 2], "energy_eV": -669141.2362920506, "stress_GPa": [[1.3057, 0.0132, -0.051], [0.0132, 1.2014, -0.0034], [-0.051, -0.0034, -0.1308]], "total_site_moment_bohr_magnetons": 0.0, "start_made_by": "relaxation in the learned potential PET-OMat", "start_angstrom": {"symbols": ["Ag", "Ag", "Ag", "Ag", "Ag", "Ag", "Ag", "Ag", "Ag", "Ag", "Ag", "Ag", "Ag", "Ag", "Ag", "Ag", "Ag", "Ag", "Ag", "Ag", "Ag", "Ag", "Ag", "Ag", "Ag", "Ag", "Ag", "Ag", "Ag", "Ag", "Ag", "Ag", "Ag", "Ag", "Ag", "Ag", "Ag", "Ag", "Ag", "Ag", "Ag", "Ag", "Ag", "Ag", "Ag", "Ag", "Ag", "Ag", "Ag", "Ag", "Ag", "Ag", "Ag", "Ag", "Ag", "Ag", "Ag", "Ag", "Ag", "Ag", "Ag", "Ag", "Ag", "Ag", "Ag", "Ag", "Ag", "Ag", "Ag", "Ag", "Ag", "Ag", "Ag", "Ag", "Ag", "Ag", "Ag", "Ag", "Ag", "Ag", "Ag", "Ag", "Ag", "Ag", "Ag", "Ag", "Ag", "Ag"], "cell": [[8.2096, 0.0, 0.0], [0.0, 9.178612, 0.0], [-2.086607, -0.99435, 21.018016]], "positions": [[4.089024, 8.256293, 16.627989], [6.142003, 0.903099, 17.234686], [4.088238, 2.681106, 18.264628], [4.086568, -0.025591, 19.234458], [6.138613, 1.785437, 20.091038], [6.138216, -0.969937, 21.029287], [2.067226, 1.858345, 0.949521], [4.119271, 3.669373, 1.806101], [4.117601, 0.962676, 2.775931], [2.063837, 2.740683, 3.805873], [2.064415, -0.023205, 4.41257], [4.09485, 1.889257, 15.314004], [6.152598, 3.696164, 14.006377], [2.047159, 0.931087, 13.394127], [4.10083, 2.707846, 12.372194], [4.102263, 0.012988, 11.399989], [2.05052, 1.821891, 10.520279], [4.103576, 3.630794, 9.64057], [4.10501, 0.935936, 8.668365], [6.158681, 2.712695, 7.646432], [2.053241, -0.052382, 7.034182], [4.11099, 1.754525, 5.726555], [6.141424, 3.666987, 16.627989], [-0.015197, 5.492405, 17.234686], [6.140638, 7.270412, 18.264628], [6.138968, 4.563715, 19.234458], [-0.018587, 6.374743, 20.091038], [-0.018984, 3.619369, 21.029287], [4.119626, 6.447651, 0.949521], [6.171671, 8.258678, 1.806101], [6.170001, 5.551982, 2.775931], [4.116237, 7.329989, 3.805873], [4.116815, 4.566101, 4.41257], [6.14725, 6.478562, 15.314004], [-0.004602, 8.28547, 14.006377], [4.099559, 5.520393, 13.394127], [6.15323, 7.297152, 12.372194], [6.154663, 4.602294, 11.399989], [4.10292, 6.411197, 10.520279], [6.155976, 8.2201, 9.64057], [6.15741, 5.525242, 8.668365], [0.001481, 7.302001, 7.646432], [4.105641, 4.536924, 7.034182], [6.16339, 6.343831, 5.726555], [-0.015776, 8.256293, 16.627989], [2.037203, 0.903099, 17.234686], [-0.016562, 2.681106, 18.264628], [-0.018232, -0.025591, 19.234458], [2.033813, 1.785437, 20.091038], [2.033416, -0.969937, 21.029287], [6.172026, 1.858345, 0.949521], [0.014471, 3.669373, 1.806101], [0.012801, 0.962676, 2.775931], [6.168637, 2.740683, 3.805873], [6.169215, -0.023205, 4.41257], [-0.00995, 1.889257, 15.314004], [2.047798, 3.696164, 14.006377], [6.151959, 0.931087, 13.394127], [-0.00397, 2.707846, 12.372194], [-0.002537, 0.012988, 11.399989], [6.15532, 1.821891, 10.520279], [-0.001224, 3.630794, 9.64057], [0.00021, 0.935936, 8.668365], [2.053881, 2.712695, 7.646432], [6.158041, -0.052382, 7.034182], [0.00619, 1.754525, 5.726555], [2.036624, 3.666987, 16.627989], [4.089603, 5.492405, 17.234686], [2.035838, 7.270412, 18.264628], [2.034168, 4.563715, 19.234458], [4.086213, 6.374743, 20.091038], [4.085816, 3.619369, 21.029287], [0.014826, 6.447651, 0.949521], [2.066871, 8.258678, 1.806101], [2.065201, 5.551982, 2.775931], [0.011437, 7.329989, 3.805873], [0.012015, 4.566101, 4.41257], [2.04245, 6.478562, 15.314004], [4.100198, 8.28547, 14.006377], [-0.005241, 5.520393, 13.394127], [2.04843, 7.297152, 12.372194], [2.049863, 4.602294, 11.399989], [-0.00188, 6.411197, 10.520279], [2.051176, 8.2201, 9.64057], [2.05261, 5.525242, 8.668365], [4.106281, 7.302001, 7.646432], [0.000841, 4.536924, 7.034182], [2.05859, 6.343831, 5.726555]]}, "relaxed_by_dft_angstrom": {"symbols": ["Ag", "Ag", "Ag", "Ag", "Ag", "Ag", "Ag", "Ag", "Ag", "Ag", "Ag", "Ag", "Ag", "Ag", "Ag", "Ag", "Ag", "Ag", "Ag", "Ag", "Ag", "Ag", "Ag", "Ag", "Ag", "Ag", "Ag", "Ag", "Ag", "Ag", "Ag", "Ag", "Ag", "Ag", "Ag", "Ag", "Ag", "Ag", "Ag", "Ag", "Ag", "Ag", "Ag", "Ag", "Ag", "Ag", "Ag", "Ag", "Ag", "Ag", "Ag", "Ag", "Ag", "Ag", "Ag", "Ag", "Ag", "Ag", "Ag", "Ag", "Ag", "Ag", "Ag", "Ag", "Ag", "Ag", "Ag", "Ag", "Ag", "Ag", "Ag", "Ag", "Ag", "Ag", "Ag", "Ag", "Ag", "Ag", "Ag", "Ag", "Ag", "Ag", "Ag", "Ag", "Ag", "Ag", "Ag", "Ag"], "cell": [[8.2096, 0.0, 0.0], [0.0, 9.178612, 0.0], [-2.086607, -0.99435, 21.018016]], "positions": [[4.089024, 8.256293, 16.627989], [6.142003, 0.903099, 17.234686], [4.088238, 2.681106, 18.264628], [4.086568, -0.025591, 19.234458], [6.138613, 1.785437, 20.091038], [6.138216, -0.969937, 21.029287], [2.067226, 1.858345, 0.949521], [4.119271, 3.669373, 1.806101], [4.117601, 0.962676, 2.775931], [2.063837, 2.740683, 3.805873], [2.064415, -0.023205, 4.41257], [4.09485, 1.889257, 15.314004], [6.152598, 3.696164, 14.006377], [2.047159, 0.931087, 13.394127], [4.10083, 2.707846, 12.372194], [4.102263, 0.012988, 11.399989], [2.05052, 1.821891, 10.520279], [4.103576, 3.630794, 9.64057], [4.10501, 0.935936, 8.668365], [6.158681, 2.712695, 7.646432], [2.053241, -0.052382, 7.034182], [4.11099, 1.754525, 5.726555], [6.141424, 3.666987, 16.627989], [-0.015197, 5.492405, 17.234686], [6.140638, 7.270412, 18.264628], [6.138968, 4.563715, 19.234458], [-0.018587, 6.374743, 20.091038], [-0.018984, 3.619369, 21.029287], [4.119626, 6.447651, 0.949521], [6.171671, 8.258679, 1.806101], [6.170001, 5.551982, 2.775931], [4.116237, 7.329989, 3.805873], [4.116815, 4.566101, 4.41257], [6.14725, 6.478563, 15.314004], [-0.004602, 8.28547, 14.006377], [4.099559, 5.520393, 13.394127], [6.15323, 7.297152, 12.372194], [6.154663, 4.602294, 11.399989], [4.10292, 6.411197, 10.520279], [6.155976, 8.2201, 9.64057], [6.15741, 5.525242, 8.668365], [0.001481, 7.302001, 7.646432], [4.105641, 4.536924, 7.034182], [6.16339, 6.343831, 5.726555], [-0.015776, 8.256293, 16.627989], [2.037203, 0.903099, 17.234686], [-0.016562, 2.681106, 18.264628], [-0.018232, -0.025591, 19.234458], [2.033813, 1.785437, 20.091038], [2.033416, -0.969937, 21.029287], [6.172026, 1.858345, 0.949521], [0.014471, 3.669373, 1.806101], [0.012801, 0.962676, 2.775931], [6.168637, 2.740683, 3.805873], [6.169215, -0.023205, 4.41257], [-0.00995, 1.889257, 15.314004], [2.047798, 3.696164, 14.006377], [6.151959, 0.931087, 13.394127], [-0.00397, 2.707846, 12.372194], [-0.002537, 0.012988, 11.399989], [6.15532, 1.821891, 10.520279], [-0.001224, 3.630794, 9.64057], [0.00021, 0.935936, 8.668365], [2.053881, 2.712695, 7.646432], [6.158041, -0.052382, 7.034182], [0.00619, 1.754525, 5.726555], [2.036624, 3.666987, 16.627989], [4.089603, 5.492405, 17.234686], [2.035838, 7.270412, 18.264628], [2.034168, 4.563715, 19.234458], [4.086213, 6.374743, 20.091038], [4.085816, 3.619369, 21.029287], [0.014826, 6.447651, 0.949521], [2.066871, 8.258679, 1.806101], [2.065201, 5.551982, 2.775931], [0.011437, 7.329989, 3.805873], [0.012015, 4.566101, 4.41257], [2.04245, 6.478563, 15.314004], [4.100198, 8.28547, 14.006377], [-0.005241, 5.520393, 13.394127], [2.04843, 7.297152, 12.372194], [2.049863, 4.602294, 11.399989], [-0.00188, 6.411197, 10.520279], [2.051176, 8.2201, 9.64057], [2.05261, 5.525242, 8.668365], [4.106281, 7.302001, 7.646432], [0.000841, 4.536924, 7.034182], [2.05859, 6.343831, 5.726555]]}}, {"cell": "Σ5(210) tilt boundary with one W", "site": "in place of one Ag, 0.0 Å from site 6, 12 neighbours at 2.77–2.95 Å and the next at 4.07, +1.6 µB", "energy_from_the_grain_eV": -0.042, "dft_version": "0.2.0", "k_mesh": [4, 4, 2], "energy_eV": -671931.0090054075, "stress_GPa": [[1.3436, 0.0038, -0.0362], [0.0038, 1.3096, 0.05], [-0.0362, 0.05, -0.016]], "total_site_moment_bohr_magnetons": 1.77, "start_made_by": "relaxation in the learned potential PET-OMat", "start_angstrom": {"symbols": ["Ag", "Ag", "Ag", "Ag", "Ag", "Ag", "Ag", "Ag", "Ag", "Ag", "Ag", "Ag", "Ag", "Ag", "Ag", "Ag", "Ag", "Ag", "Ag", "Ag", "Ag", "Ag", "Ag", "Ag", "Ag", "Ag", "Ag", "Ag", "Ag", "Ag", "Ag", "Ag", "Ag", "Ag", "Ag", "Ag", "Ag", "Ag", "Ag", "Ag", "Ag", "Ag", "Ag", "Ag", "Ag", "Ag", "Ag", "Ag", "Ag", "Ag", "Ag", "Ag", "Ag", "Ag", "Ag", "Ag", "Ag", "Ag", "Ag", "Ag", "Ag", "Ag", "Ag", "Ag", "Ag", "Ag", "Ag", "Ag", "Ag", "Ag", "Ag", "Ag", "Ag", "W", "Ag", "Ag", "Ag", "Ag", "Ag", "Ag", "Ag", "Ag", "Ag", "Ag", "Ag", "Ag", "Ag", "Ag"], "cell": [[8.2096, 0.0, 0.0], [0.0, 9.178612, 0.0], [-2.086607, -0.99435, 21.018016]], "positions": [[4.086072, 8.242003, 16.644936], [6.141783, 0.887709, 17.245936], [4.086257, 2.663756, 18.277895], [4.085084, -0.046556, 19.253544], [6.133427, 1.76957, 20.102581], [6.157577, -0.991365, 21.054112], [2.065724, 1.824454, 0.963325], [4.114843, 3.662341, 1.815438], [4.091469, 0.936679, 2.769342], [2.063402, 2.765101, 3.818387], [2.065444, -0.014505, 4.421741], [4.095527, 1.883603, 15.329577], [6.153605, 3.705408, 14.019196], [2.047903, 0.943592, 13.398864], [4.102306, 2.719824, 12.380774], [4.103956, 0.023677, 11.408034], [2.052997, 1.835112, 10.522517], [4.103389, 3.643584, 9.641527], [4.108405, 0.948468, 8.673517], [6.159038, 2.727416, 7.657322], [2.054104, -0.030947, 7.050895], [4.118506, 1.77254, 5.724196], [6.137682, 3.656243, 16.641615], [-0.017622, 5.477809, 17.264509], [6.139823, 7.258137, 18.278484], [6.137027, 4.546693, 19.249913], [-0.019694, 6.366714, 20.121917], [-0.019959, 3.583336, 21.032908], [4.09316, 6.456959, 0.958997], [6.171112, 8.253592, 1.800021], [6.170135, 5.558578, 2.774052], [4.08126, 7.353761, 3.747317], [4.122346, 4.58836, 4.411827], [6.14827, 6.475975, 15.327514], [-0.003296, 8.297059, 14.009487], [4.102797, 5.532575, 13.405708], [6.152568, 7.309132, 12.380137], [6.155371, 4.61217, 11.409822], [4.106424, 6.42103, 10.527668], [6.15733, 8.233224, 9.642651], [6.15815, 5.536186, 8.672366], [0.000807, 7.314956, 7.655554], [4.107034, 4.554067, 7.032862], [6.164065, 6.384165, 5.698838], [-0.017458, 8.23822, 16.632137], [2.032517, 0.888719, 17.243867], [-0.018122, 2.67046, 18.275516], [-0.019517, -0.031751, 19.230215], [2.036396, 1.768795, 20.101293], [2.011085, -0.990857, 21.05549], [6.170268, 1.848921, 0.96019], [0.016372, 3.663123, 1.815853], [0.038104, 0.937576, 2.769625], [6.168515, 2.737073, 3.788613], [6.168655, -0.023458, 4.405981], [-0.010939, 1.890935, 15.322843], [2.051292, 3.707365, 14.01744], [6.154458, 0.943306, 13.396002], [-0.001394, 2.721506, 12.378548], [-0.000666, 0.025829, 11.40254], [6.155916, 1.834594, 10.526824], [0.002148, 3.644415, 9.642537], [-0.001698, 0.950143, 8.670702], [2.054515, 2.725047, 7.636484], [6.157798, -0.037349, 7.031184], [0.000963, 1.773107, 5.723493], [2.034912, 3.656409, 16.640442], [4.08653, 5.48054, 17.249933], [2.032905, 7.258507, 18.279935], [2.033668, 4.546475, 19.248432], [4.085529, 6.358721, 20.098609], [4.083903, 3.615194, 21.046855], [0.038801, 6.456416, 0.958923], [2.065458, 8.262647, 1.808496], [2.065553, 5.576407, 2.768141], [0.047158, 7.353968, 3.747065], [0.006497, 4.58872, 4.411721], [2.040148, 6.474009, 15.32755], [4.102496, 8.299969, 14.021296], [-0.005205, 5.531508, 13.402485], [2.053038, 7.305602, 12.384767], [2.052375, 4.613395, 11.40636], [-0.001564, 6.421898, 10.529908], [2.052696, 8.228273, 9.654633], [2.052881, 5.535843, 8.66963], [4.107301, 7.314899, 7.655829], [-0.000618, 4.553489, 7.032536], [2.05896, 6.360504, 5.741111]]}, "relaxed_by_dft_angstrom": {"symbols": ["Ag", "Ag", "Ag", "Ag", "Ag", "Ag", "Ag", "Ag", "Ag", "Ag", "Ag", "Ag", "Ag", "Ag", "Ag", "Ag", "Ag", "Ag", "Ag", "Ag", "Ag", "Ag", "Ag", "Ag", "Ag", "Ag", "Ag", "Ag", "Ag", "Ag", "Ag", "Ag", "Ag", "Ag", "Ag", "Ag", "Ag", "Ag", "Ag", "Ag", "Ag", "Ag", "Ag", "Ag", "Ag", "Ag", "Ag", "Ag", "Ag", "Ag", "Ag", "Ag", "Ag", "Ag", "Ag", "Ag", "Ag", "Ag", "Ag", "Ag", "Ag", "Ag", "Ag", "Ag", "Ag", "Ag", "Ag", "Ag", "Ag", "Ag", "Ag", "Ag", "Ag", "W", "Ag", "Ag", "Ag", "Ag", "Ag", "Ag", "Ag", "Ag", "Ag", "Ag", "Ag", "Ag", "Ag", "Ag"], "cell": [[8.2096, 0.0, 0.0], [0.0, 9.178612, 0.0], [-2.086607, -0.99435, 21.018016]], "positions": [[4.088399, 8.232361, 16.635757], [6.143139, 0.879588, 17.226367], [4.085189, 2.658746, 18.266215], [4.085339, -0.045144, 19.243391], [6.13406, 1.769893, 20.094748], [6.154659, -0.983098, 21.046502], [2.067102, 1.842678, 0.958849], [4.120948, 3.664363, 1.81375], [4.101809, 0.95053, 2.78293], [2.065443, 2.771582, 3.827555], [2.062926, -0.000368, 4.442236], [4.094467, 1.875888, 15.322243], [6.156525, 3.701015, 14.021177], [2.049292, 0.939548, 13.406158], [4.102274, 2.720664, 12.383031], [4.103159, 0.025212, 11.409507], [2.051907, 1.833791, 10.524053], [4.100361, 3.642154, 9.645935], [4.108437, 0.949971, 8.678154], [6.157906, 2.7318, 7.654392], [2.05373, -0.029177, 7.060463], [4.119037, 1.782737, 5.73446], [6.141337, 3.643686, 16.635212], [-0.017528, 5.468774, 17.240123], [6.138411, 7.254458, 18.270354], [6.136417, 4.548015, 19.24216], [-0.018661, 6.369934, 20.107891], [-0.020764, 3.5959, 21.028743], [4.099174, 6.452598, 0.955959], [6.17048, 8.256804, 1.801959], [6.170378, 5.564198, 2.777914], [4.085681, 7.355159, 3.773698], [4.12286, 4.594169, 4.417433], [6.149212, 6.463939, 15.322627], [-0.000961, 8.294661, 14.009835], [4.103209, 5.526077, 13.41764], [6.152974, 7.306621, 12.383841], [6.155154, 4.61155, 11.408079], [4.10579, 6.420297, 10.534071], [6.156254, 8.231773, 9.650644], [6.1579, 5.534442, 8.676647], [-0.001091, 7.320634, 7.654041], [4.109722, 4.556225, 7.034369], [6.16344, 6.387842, 5.713933], [-0.019846, 8.230302, 16.62488], [2.031579, 0.878085, 17.220144], [-0.016769, 2.6666, 18.269609], [-0.017908, -0.033858, 19.224346], [2.036374, 1.769531, 20.09102], [2.014903, -0.982788, 21.046564], [6.169786, 1.849628, 0.957697], [0.010438, 3.664685, 1.815543], [0.029368, 0.951385, 2.779936], [6.169139, 2.747546, 3.809275], [6.172137, -0.024614, 4.414658], [-0.010404, 1.87995, 15.314899], [2.048319, 3.705598, 14.015312], [6.154111, 0.936593, 13.403442], [-0.001919, 2.721845, 12.376955], [-0.001326, 0.025715, 11.402435], [6.156678, 1.834232, 10.528508], [0.003967, 3.643411, 9.644383], [-0.00302, 0.95066, 8.675288], [2.054273, 2.731722, 7.628757], [6.156657, -0.03197, 7.036144], [-0.000577, 1.783395, 5.734168], [2.032081, 3.644957, 16.630144], [4.088141, 5.46751, 17.229447], [2.034197, 7.255086, 18.267079], [2.034829, 4.547025, 19.240192], [4.08384, 6.362301, 20.092827], [4.084154, 3.613101, 21.037904], [0.031796, 6.452511, 0.954517], [2.065524, 8.2702, 1.823474], [2.064887, 5.558308, 2.770227], [0.043467, 7.353638, 3.771806], [0.007313, 4.593576, 4.418827], [2.040682, 6.461249, 15.321475], [4.101065, 8.295601, 14.020381], [-0.005439, 5.527061, 13.410524], [2.052412, 7.303658, 12.385379], [2.051679, 4.617157, 11.402053], [-0.002793, 6.422828, 10.531133], [2.05333, 8.226795, 9.661529], [2.052602, 5.53887, 8.669469], [4.108238, 7.319563, 7.656144], [-0.002933, 4.556764, 7.034368], [2.057716, 6.363394, 5.751948]]}}, {"cell": "Σ5(210) tilt boundary with one W", "site": "in place of one Ag, 0.0 Å from site 4, 12 neighbours at 2.80–2.98 Å and the next at 3.98, +1.8 µB", "energy_from_the_grain_eV": 0.017, "dft_version": "0.2.0", "k_mesh": [4, 4, 2], "energy_eV": -671930.9499889441, "stress_GPa": [[1.353, 0.003, -0.0416], [0.003, 1.2392, -0.0242], [-0.0416, -0.0242, -0.0087]], "total_site_moment_bohr_magnetons": 1.98, "start_made_by": "relaxation in the learned potential PET-OMat", "start_angstrom": {"symbols": ["Ag", "Ag", "Ag", "Ag", "Ag", "Ag", "Ag", "Ag", "W", "Ag", "Ag", "Ag", "Ag", "Ag", "Ag", "Ag", "Ag", "Ag", "Ag", "Ag", "Ag", "Ag", "Ag", "Ag", "Ag", "Ag", "Ag", "Ag", "Ag", "Ag", "Ag", "Ag", "Ag", "Ag", "Ag", "Ag", "Ag", "Ag", "Ag", "Ag", "Ag", "Ag", "Ag", "Ag", "Ag", "Ag", "Ag", "Ag", "Ag", "Ag", "Ag", "Ag", "Ag", "Ag", "Ag", "Ag", "Ag", "Ag", "Ag", "Ag", "Ag", "Ag", "Ag", "Ag", "Ag", "Ag", "Ag", "Ag", "Ag", "Ag", "Ag", "Ag", "Ag", "Ag", "Ag", "Ag", "Ag", "Ag", "Ag", "Ag", "Ag", "Ag", "Ag", "Ag", "Ag", "Ag", "Ag", "Ag"], "cell": [[8.2096, 0.0, 0.0], [0.0, 9.178612, 0.0], [-2.086607, -0.99435, 21.018016]], "positions": [[4.082742, 8.250008, 16.643892], [6.139613, 0.896698, 17.241947], [4.088995, 2.673365, 18.272118], [4.087989, -0.034298, 19.250693], [6.13705, 1.76968, 20.108839], [6.136795, -0.982567, 21.045544], [2.081447, 1.838123, 0.980075], [4.118356, 3.631685, 1.8313], [4.116774, 0.928748, 2.772097], [2.108305, 2.728746, 3.775866], [2.06734, -0.007851, 4.413385], [4.094266, 1.89041, 15.320555], [6.154136, 3.706805, 14.010417], [2.048727, 0.942548, 13.397988], [4.103532, 2.719259, 12.373001], [4.104064, 0.02419, 11.408721], [2.049379, 1.834285, 10.522939], [4.104982, 3.643713, 9.639032], [4.105631, 0.952898, 8.671704], [6.144258, 2.729218, 7.644071], [2.049917, -0.033698, 7.034978], [4.11198, 1.700916, 5.648672], [6.138998, 3.665858, 16.633496], [-0.016405, 5.487896, 17.252175], [6.139353, 7.263807, 18.280173], [6.138233, 4.551187, 19.248435], [-0.019219, 6.36096, 20.107337], [-0.017778, 3.603236, 21.041807], [4.118646, 6.416608, 0.955624], [6.148822, 8.261662, 1.825471], [6.178313, 5.552068, 2.780181], [4.116468, 7.374234, 3.791422], [4.116243, 4.615389, 4.419327], [6.147052, 6.481836, 15.326604], [-0.001083, 8.296121, 14.017609], [4.102918, 5.533065, 13.398065], [6.155891, 7.311012, 12.377899], [6.154439, 4.61623, 11.402936], [4.105344, 6.42414, 10.522852], [6.158639, 8.236083, 9.641363], [6.16265, 5.542875, 8.669101], [0.002182, 7.318704, 7.624311], [4.105218, 4.561571, 7.039467], [6.156331, 6.351456, 5.730773], [-0.013994, 8.250866, 16.642035], [2.034891, 0.899168, 17.254247], [-0.020923, 2.673424, 18.273462], [-0.021638, -0.034442, 19.250761], [2.033139, 1.779105, 20.091915], [2.032218, -0.969782, 21.066037], [6.154811, 1.837156, 0.981391], [0.01259, 3.66312, 1.806326], [0.012719, 0.960804, 2.788768], [6.122954, 2.728678, 3.776021], [6.165235, -0.006838, 4.41383], [-0.009016, 1.889972, 15.320956], [2.051888, 3.706148, 14.011066], [6.154256, 0.941579, 13.397944], [-0.00188, 2.720481, 12.375651], [-0.000558, 0.024161, 11.403291], [6.159811, 1.83421, 10.522738], [0.00076, 3.647183, 9.644728], [0.001102, 0.957306, 8.663812], [2.069229, 2.728863, 7.644451], [6.16169, -0.034263, 7.035934], [0.006882, 1.795681, 5.722126], [2.033439, 3.66222, 16.633733], [4.08549, 5.487783, 17.253507], [2.033641, 7.266874, 18.28891], [2.032632, 4.552658, 19.24333], [4.085077, 6.360724, 20.107243], [4.081461, 3.602866, 21.040039], [0.013315, 6.445257, 0.961961], [2.08693, 8.261823, 1.823805], [2.055864, 5.553384, 2.780596], [0.010582, 7.318589, 3.828563], [0.011408, 4.534942, 4.415921], [2.041941, 6.47594, 15.323699], [4.100862, 8.295486, 14.020216], [-0.004401, 5.531882, 13.395761], [2.050252, 7.309866, 12.375695], [2.053791, 4.61604, 11.403782], [-0.00024, 6.426319, 10.518758], [2.051487, 8.235933, 9.640529], [2.048456, 5.543431, 8.669757], [4.105906, 7.323204, 7.655405], [0.00126, 4.543996, 7.036678], [2.065386, 6.35061, 5.730218]]}, "relaxed_by_dft_angstrom": {"symbols": ["Ag", "Ag", "Ag", "Ag", "Ag", "Ag", "Ag", "Ag", "W", "Ag", "Ag", "Ag", "Ag", "Ag", "Ag", "Ag", "Ag", "Ag", "Ag", "Ag", "Ag", "Ag", "Ag", "Ag", "Ag", "Ag", "Ag", "Ag", "Ag", "Ag", "Ag", "Ag", "Ag", "Ag", "Ag", "Ag", "Ag", "Ag", "Ag", "Ag", "Ag", "Ag", "Ag", "Ag", "Ag", "Ag", "Ag", "Ag", "Ag", "Ag", "Ag", "Ag", "Ag", "Ag", "Ag", "Ag", "Ag", "Ag", "Ag", "Ag", "Ag", "Ag", "Ag", "Ag", "Ag", "Ag", "Ag", "Ag", "Ag", "Ag", "Ag", "Ag", "Ag", "Ag", "Ag", "Ag", "Ag", "Ag", "Ag", "Ag", "Ag", "Ag", "Ag", "Ag", "Ag", "Ag", "Ag", "Ag"], "cell": [[8.2096, 0.0, 0.0], [0.0, 9.178612, 0.0], [-2.086607, -0.99435, 21.018016]], "positions": [[4.080503, 8.237209, 16.638124], [6.140932, 0.880577, 17.223026], [4.088015, 2.667524, 18.263438], [4.088267, -0.033843, 19.244166], [6.137719, 1.775638, 20.096332], [6.136191, -0.977198, 21.036345], [2.077733, 1.8482, 0.971251], [4.118246, 3.648797, 1.821379], [4.115658, 0.948973, 2.806296], [2.079346, 2.734666, 3.799247], [2.053773, -0.021307, 4.430027], [4.09387, 1.879927, 15.318481], [6.157485, 3.705001, 14.014621], [2.049588, 0.933036, 13.413117], [4.103742, 2.719041, 12.38003], [4.102143, 0.025607, 11.415501], [2.05298, 1.83599, 10.533243], [4.10428, 3.64618, 9.64231], [4.105188, 0.954527, 8.678487], [6.146776, 2.737309, 7.651615], [2.047353, -0.024394, 7.044535], [4.111531, 1.726278, 5.684647], [6.140175, 3.650151, 16.630884], [-0.014467, 5.474563, 17.228293], [6.139839, 7.255634, 18.266222], [6.13801, 4.555083, 19.241184], [-0.018647, 6.366889, 20.097208], [-0.018511, 3.608956, 21.034456], [4.117248, 6.428571, 0.95297], [6.152237, 8.264892, 1.820502], [6.174628, 5.550905, 2.778259], [4.115988, 7.357375, 3.80317], [4.116656, 4.586717, 4.417841], [6.148297, 6.467637, 15.322468], [-0.003627, 8.289547, 14.019218], [4.101719, 5.523894, 13.408737], [6.153834, 7.307871, 12.377439], [6.154045, 4.615816, 11.399436], [4.10392, 6.424048, 10.524081], [6.15549, 8.238213, 9.650177], [6.160925, 5.550874, 8.66653], [0.001469, 7.327313, 7.617455], [4.105766, 4.565949, 7.035633], [6.152312, 6.361245, 5.727861], [-0.009602, 8.238546, 16.635735], [2.03534, 0.88866, 17.237304], [-0.019488, 2.668957, 18.265661], [-0.022472, -0.033667, 19.244266], [2.033363, 1.783198, 20.082743], [2.032283, -0.965078, 21.057598], [6.158208, 1.849, 0.97113], [0.0124, 3.667635, 1.806346], [0.011918, 0.960874, 2.78209], [6.153547, 2.735476, 3.801091], [6.177342, -0.019183, 4.429642], [-0.008957, 1.877478, 15.317076], [2.047577, 3.699679, 14.013713], [6.153587, 0.935195, 13.407678], [-0.00268, 2.715893, 12.379659], [0.000109, 0.022487, 11.408763], [6.154931, 1.835863, 10.532028], [0.000649, 3.649864, 9.648932], [0.001693, 0.958878, 8.681081], [2.065582, 2.738061, 7.648358], [6.165696, -0.023883, 7.044723], [0.006804, 1.798012, 5.733859], [2.035216, 3.649972, 16.629233], [4.086275, 5.474779, 17.228291], [2.03402, 7.261824, 18.279756], [2.033997, 4.558198, 19.23738], [4.084588, 6.366616, 20.0979], [4.082822, 3.608551, 21.03102], [0.012604, 6.450586, 0.958827], [2.081553, 8.264532, 1.819686], [2.059066, 5.55227, 2.779935], [0.010966, 7.321386, 3.826913], [0.012811, 4.554201, 4.421966], [2.039603, 6.460521, 15.319567], [4.103909, 8.287998, 14.022464], [-0.003285, 5.526021, 13.392909], [2.05151, 7.306705, 12.377858], [2.053071, 4.615235, 11.402766], [-0.00056, 6.429504, 10.514973], [2.05436, 8.235818, 9.648682], [2.050887, 5.548208, 8.668724], [4.106598, 7.334215, 7.647737], [0.001033, 4.551221, 7.03695], [2.070742, 6.3611, 5.730602]]}}, {"cell": "Σ5(210) tilt boundary with one W", "site": "in place of one Ag, 0.1 Å from site 2, 11 neighbours at 2.81–2.95 Å and the next at 3.87, +2.0 µB", "energy_from_the_grain_eV": 0.113, "dft_version": "0.2.0", "k_mesh": [4, 4, 2], "energy_eV": -671930.8540856777, "stress_GPa": [[1.3366, 0.0031, -0.0364], [0.0031, 1.2494, -0.0301], [-0.0364, -0.0301, 0.0081]], "total_site_moment_bohr_magnetons": 2.23, "start_made_by": "relaxation in the learned potential PET-OMat", "start_angstrom": {"symbols": ["Ag", "Ag", "Ag", "Ag", "Ag", "Ag", "Ag", "Ag", "Ag", "Ag", "Ag", "Ag", "Ag", "Ag", "Ag", "Ag", "Ag", "Ag", "Ag", "Ag", "Ag", "Ag", "Ag", "Ag", "Ag", "Ag", "Ag", "Ag", "Ag", "Ag", "Ag", "Ag", "Ag", "Ag", "Ag", "Ag", "Ag", "Ag", "Ag", "Ag", "Ag", "Ag", "Ag", "Ag", "Ag", "Ag", "Ag", "Ag", "Ag", "Ag", "Ag", "Ag", "Ag", "Ag", "Ag", "Ag", "Ag", "W", "Ag", "Ag", "Ag", "Ag", "Ag", "Ag", "Ag", "Ag", "Ag", "Ag", "Ag", "Ag", "Ag", "Ag", "Ag", "Ag", "Ag", "Ag", "Ag", "Ag", "Ag", "Ag", "Ag", "Ag", "Ag", "Ag", "Ag", "Ag", "Ag", "Ag"], "cell": [[8.2096, 0.0, 0.0], [0.0, 9.178612, 0.0], [-2.086607, -0.99435, 21.018016]], "positions": [[4.07427, 8.228434, 16.639199], [6.141673, 0.870647, 17.225973], [4.088491, 2.655146, 18.256501], [4.086873, -0.042369, 19.240248], [6.138544, 1.767159, 20.087181], [6.138177, -0.985231, 21.038361], [2.066222, 1.846979, 0.954967], [4.11927, 3.657325, 1.811183], [4.11594, 0.952698, 2.787741], [2.063977, 2.729552, 3.813964], [2.064271, -0.035874, 4.427104], [4.21415, 1.829298, 15.244595], [6.154371, 3.667149, 14.003538], [2.048698, 0.941247, 13.436804], [4.093474, 2.724431, 12.382386], [4.099441, 0.041737, 11.414777], [2.050624, 1.854663, 10.532444], [4.099816, 3.668243, 9.655332], [4.101157, 0.966463, 8.68025], [6.157562, 2.742608, 7.681919], [2.052514, -0.027097, 7.050406], [4.114344, 1.76484, 5.73859], [6.140949, 3.660417, 16.630272], [-0.008062, 5.469588, 17.243063], [6.140029, 7.250278, 18.27261], [6.138935, 4.541711, 19.235044], [-0.017781, 6.360091, 20.097104], [-0.017226, 3.602315, 21.028001], [4.119074, 6.432922, 0.950646], [6.172608, 8.244888, 1.812067], [6.170836, 5.537182, 2.779581], [4.117147, 7.318246, 3.804543], [4.116759, 4.556707, 4.423331], [6.148212, 6.467823, 15.336236], [-0.069761, 8.338889, 14.025445], [4.110325, 5.546055, 13.420773], [6.154049, 7.340712, 12.372892], [6.155164, 4.649287, 11.417714], [4.095241, 6.444227, 10.538652], [6.155206, 8.246827, 9.639753], [6.156226, 5.551827, 8.690321], [-0.004972, 7.33149, 7.659911], [4.105866, 4.563681, 7.046878], [6.162565, 6.348622, 5.736437], [-0.003437, 8.227717, 16.63904], [2.035704, 0.889608, 17.199926], [-0.017597, 2.655336, 18.258486], [-0.017927, -0.04286, 19.24009], [2.034576, 1.765584, 20.088312], [2.033462, -0.982429, 21.043747], [6.172843, 1.845089, 0.957303], [0.014509, 3.658706, 1.809724], [0.015442, 0.952902, 2.785], [6.169385, 2.729755, 3.812501], [6.17116, -0.03523, 4.418297], [-0.126187, 1.828068, 15.24745], [2.048844, 3.72302, 14.011815], [6.153226, 0.949176, 13.24252], [0.005878, 2.723285, 12.383895], [-0.000373, 0.042065, 11.414915], [6.155441, 1.854365, 10.545848], [0.002368, 3.667505, 9.656074], [0.002157, 0.965946, 8.679945], [2.052016, 2.740606, 7.654968], [6.156024, -0.017972, 7.041889], [0.002777, 1.764921, 5.73825], [2.034736, 3.624152, 16.625854], [4.080224, 5.469697, 17.23984], [2.035833, 7.257111, 18.279662], [2.034352, 4.5441, 19.23115], [4.085948, 6.358816, 20.095309], [4.083868, 3.601137, 21.027589], [0.015223, 6.431173, 0.947129], [2.065417, 8.247002, 1.81604], [2.065819, 5.53844, 2.781415], [0.011752, 7.31691, 3.803496], [0.013768, 4.556229, 4.422783], [2.041495, 6.492448, 15.315035], [4.168092, 8.337844, 14.026548], [-0.014773, 5.546696, 13.418731], [2.04956, 7.327254, 12.421293], [2.04977, 4.63851, 11.415726], [0.005424, 6.445275, 10.53867], [2.050688, 8.251402, 9.659259], [2.051585, 5.559034, 8.679831], [4.109938, 7.33081, 7.661141], [-0.003903, 4.564054, 7.046735], [2.057869, 6.356206, 5.741907]]}, "relaxed_by_dft_angstrom": {"symbols": ["Ag", "Ag", "Ag", "Ag", "Ag", "Ag", "Ag", "Ag", "Ag", "Ag", "Ag", "Ag", "Ag", "Ag", "Ag", "Ag", "Ag", "Ag", "Ag", "Ag", "Ag", "Ag", "Ag", "Ag", "Ag", "Ag", "Ag", "Ag", "Ag", "Ag", "Ag", "Ag", "Ag", "Ag", "Ag", "Ag", "Ag", "Ag", "Ag", "Ag", "Ag", "Ag", "Ag", "Ag", "Ag", "Ag", "Ag", "Ag", "Ag", "Ag", "Ag", "Ag", "Ag", "Ag", "Ag", "Ag", "Ag", "W", "Ag", "Ag", "Ag", "Ag", "Ag", "Ag", "Ag", "Ag", "Ag", "Ag", "Ag", "Ag", "Ag", "Ag", "Ag", "Ag", "Ag", "Ag", "Ag", "Ag", "Ag", "Ag", "Ag", "Ag", "Ag", "Ag", "Ag", "Ag", "Ag", "Ag"], "cell": [[8.2096, 0.0, 0.0], [0.0, 9.178612, 0.0], [-2.086607, -0.99435, 21.018016]], "positions": [[4.080911, 8.226302, 16.640884], [6.140175, 0.874155, 17.194239], [4.091141, 2.651806, 18.263113], [4.090203, -0.045503, 19.242746], [6.138357, 1.764476, 20.086303], [6.13808, -0.986528, 21.037344], [2.065461, 1.844023, 0.963824], [4.118377, 3.655858, 1.808956], [4.11666, 0.954718, 2.792404], [2.0649, 2.736752, 3.822268], [2.063559, -0.031351, 4.427294], [4.138005, 1.857493, 15.27979], [6.153102, 3.683846, 14.018466], [2.047821, 0.950053, 13.414802], [4.094682, 2.734382, 12.377434], [4.101205, 0.036981, 11.41396], [2.049275, 1.851002, 10.520209], [4.104533, 3.662185, 9.647088], [4.102454, 0.963775, 8.674127], [6.157287, 2.745043, 7.667239], [2.051461, -0.016171, 7.042579], [4.117428, 1.784642, 5.733827], [6.140558, 3.662619, 16.63632], [-0.004952, 5.463756, 17.239378], [6.140109, 7.248086, 18.270675], [6.139049, 4.540714, 19.242488], [-0.017109, 6.356568, 20.097822], [-0.018447, 3.601034, 21.033272], [4.118793, 6.432675, 0.957558], [6.172659, 8.246974, 1.81362], [6.17064, 5.54222, 2.780019], [4.117654, 7.326057, 3.818146], [4.119063, 4.558563, 4.4201], [6.148781, 6.463093, 15.335475], [-0.017391, 8.318843, 14.033814], [4.108912, 5.539564, 13.419136], [6.154266, 7.328598, 12.389894], [6.153499, 4.639683, 11.413633], [4.102863, 6.440673, 10.527746], [6.155697, 8.242637, 9.640954], [6.156824, 5.55391, 8.679587], [-0.003658, 7.337118, 7.636114], [4.11068, 4.57143, 7.036223], [6.163265, 6.362444, 5.724763], [-0.008673, 8.227807, 16.642517], [2.037076, 0.879346, 17.21628], [-0.020406, 2.649936, 18.26438], [-0.02109, -0.0458, 19.245974], [2.034689, 1.759929, 20.093577], [2.033573, -0.985516, 21.044889], [6.173091, 1.8419, 0.96101], [0.014986, 3.657311, 1.806511], [0.014436, 0.954265, 2.787659], [6.168789, 2.735861, 3.813994], [6.171, -0.030052, 4.422272], [-0.052692, 1.858161, 15.2836], [2.050122, 3.722251, 14.016946], [6.152554, 0.936601, 13.324123], [0.003085, 2.734273, 12.378561], [-0.002073, 0.035773, 11.412778], [6.15597, 1.841434, 10.547404], [-0.003007, 3.664107, 9.647566], [0.000556, 0.965413, 8.672581], [2.053365, 2.751291, 7.639418], [6.156997, -0.01348, 7.037653], [0.001789, 1.782374, 5.730851], [2.036128, 3.618606, 16.63079], [4.077718, 5.463899, 17.238175], [2.03508, 7.252019, 18.280795], [2.034201, 4.538319, 19.241224], [4.085263, 6.357165, 20.097264], [4.085011, 3.60005, 21.03226], [0.015274, 6.432624, 0.952673], [2.065109, 8.247232, 1.816818], [2.065023, 5.542865, 2.785699], [0.011662, 7.323411, 3.817023], [0.011391, 4.557756, 4.419031], [2.040966, 6.467037, 15.320527], [4.115659, 8.318151, 14.03276], [-0.012282, 5.539584, 13.416089], [2.049077, 7.314255, 12.395012], [2.049691, 4.631037, 11.402458], [-0.001055, 6.440529, 10.526476], [2.051052, 8.247068, 9.651777], [2.051252, 5.55851, 8.667185], [4.1087, 7.33792, 7.634751], [-0.007466, 4.569634, 7.034214], [2.059801, 6.36524, 5.730697]]}}, {"cell": "Σ5(210) tilt boundary with one W", "site": "interstitial, 11 neighbours at 2.64–3.20 Å and the next at 4.17, +1.3 µB", "energy_from_the_grain_eV": 0.439, "dft_version": "0.2.0", "k_mesh": [4, 4, 2], "energy_eV": -679534.4226163165, "stress_GPa": [[0.2585, 0.0089, -0.0338], [0.0089, -0.0506, 0.0065], [-0.0338, 0.0065, -1.1315]], "total_site_moment_bohr_magnetons": 1.52, "start_made_by": "relaxation in the learned potential PET-OMat", "start_angstrom": {"symbols": ["Ag", "Ag", "Ag", "Ag", "Ag", "Ag", "Ag", "Ag", "Ag", "Ag", "Ag", "Ag", "Ag", "Ag", "Ag", "Ag", "Ag", "Ag", "Ag", "Ag", "Ag", "Ag", "Ag", "Ag", "Ag", "Ag", "Ag", "Ag", "Ag", "Ag", "Ag", "Ag", "Ag", "Ag", "Ag", "Ag", "Ag", "Ag", "Ag", "Ag", "Ag", "Ag", "Ag", "Ag", "Ag", "Ag", "Ag", "Ag", "Ag", "Ag", "Ag", "Ag", "Ag", "Ag", "Ag", "Ag", "Ag", "Ag", "Ag", "Ag", "Ag", "Ag", "Ag", "Ag", "Ag", "Ag", "Ag", "Ag", "Ag", "Ag", "Ag", "Ag", "Ag", "Ag", "Ag", "Ag", "Ag", "Ag", "Ag", "Ag", "Ag", "Ag", "Ag", "Ag", "Ag", "Ag", "Ag", "Ag", "W"], "cell": [[8.2096, 0.0, 0.0], [0.0, 9.178612, 0.0], [-2.086607, -0.99435, 21.018016]], "positions": [[4.288467, 8.209999, 16.661477], [6.143237, 0.959583, 17.348732], [4.109828, 2.715881, 18.348762], [4.112331, -0.031899, 19.28972], [6.142376, 1.795501, 20.161366], [6.14369, -0.959627, 21.084838], [2.071584, 1.881402, 0.99241], [4.121709, 3.705085, 1.870976], [4.116548, 0.991231, 2.786743], [2.07044, 2.778241, 3.844185], [2.068638, 0.009139, 4.422593], [4.014905, 1.747304, 15.318264], [6.155618, 3.689222, 14.018652], [2.051099, 0.98419, 13.042408], [4.122633, 2.749775, 12.30576], [4.133548, 0.011334, 11.348718], [2.051817, 1.871136, 10.382841], [4.105935, 3.654573, 9.612736], [4.110502, 0.953513, 8.629504], [6.160158, 2.731858, 7.613518], [2.053103, -0.046264, 7.040329], [4.118644, 1.767919, 5.717998], [6.142328, 3.643888, 16.632971], [-0.019274, 5.45338, 17.285542], [6.145255, 7.217884, 18.408758], [6.144038, 4.549555, 19.273122], [0.029601, 6.374817, 20.118958], [-0.015757, 3.650025, 21.081968], [4.122074, 6.464607, 0.98378], [6.165955, 8.28277, 1.809066], [6.17515, 5.593168, 2.806705], [4.118881, 7.369998, 3.826945], [4.120254, 4.615964, 4.439557], [6.147477, 6.340671, 15.328976], [-0.236193, 8.246688, 13.974148], [4.101464, 5.490657, 13.364564], [6.151109, 7.232802, 12.225548], [6.157096, 4.582257, 11.379467], [4.060341, 6.40965, 10.502725], [6.156683, 8.223323, 9.587229], [6.159899, 5.540037, 8.67178], [0.001859, 7.321726, 7.649735], [4.1165, 4.56361, 7.039823], [6.169043, 6.376049, 5.735779], [-0.209222, 8.213466, 16.658918], [2.03927, 0.946746, 17.567246], [-0.032525, 2.716385, 18.346097], [-0.036307, -0.031077, 19.287329], [2.037841, 1.832564, 20.217775], [2.035742, -0.955976, 21.026006], [6.174411, 1.88014, 0.994826], [0.017974, 3.69981, 1.838581], [0.022007, 0.99834, 2.797422], [6.169369, 2.780645, 3.835294], [6.17278, 0.012164, 4.39535], [0.071681, 1.748816, 15.315627], [2.049916, 3.59939, 13.998624], [6.153867, 1.013147, 13.283603], [-0.020436, 2.750249, 12.30372], [-0.031673, 0.011006, 11.349594], [6.157273, 1.835064, 10.451909], [-0.001022, 3.655979, 9.606295], [-0.004406, 0.952175, 8.630554], [2.053356, 2.740328, 7.57126], [6.157562, -0.038011, 7.004646], [0.002042, 1.766707, 5.718522], [2.03945, 3.575407, 16.650171], [4.099331, 5.451946, 17.289909], [2.038798, 7.299012, 18.131236], [2.03753, 4.577307, 19.242518], [4.046224, 6.373895, 20.115344], [4.090086, 3.650826, 21.08331], [0.018999, 6.474463, 0.972333], [2.078875, 8.285193, 1.82127], [2.067653, 5.590877, 2.805398], [0.016157, 7.369208, 3.816731], [0.016412, 4.604908, 4.421216], [2.048427, 6.12448, 15.332659], [4.328293, 8.250675, 13.977198], [-0.003436, 5.490513, 13.36717], [2.049577, 7.338316, 12.52691], [2.050397, 4.62335, 11.410169], [0.041757, 6.410791, 10.506486], [2.05202, 8.228984, 9.658897], [2.05059, 5.535429, 8.649171], [4.106284, 7.320635, 7.64603], [-0.010092, 4.565286, 7.026646], [2.056781, 6.372969, 5.735598], [2.042345, -0.367488, 15.29143]]}, "relaxed_by_dft_angstrom": {"symbols": ["Ag", "Ag", "Ag", "Ag", "Ag", "Ag", "Ag", "Ag", "Ag", "Ag", "Ag", "Ag", "Ag", "Ag", "Ag", "Ag", "Ag", "Ag", "Ag", "Ag", "Ag", "Ag", "Ag", "Ag", "Ag", "Ag", "Ag", "Ag", "Ag", "Ag", "Ag", "Ag", "Ag", "Ag", "Ag", "Ag", "Ag", "Ag", "Ag", "Ag", "Ag", "Ag", "Ag", "Ag", "Ag", "Ag", "Ag", "Ag", "Ag", "Ag", "Ag", "Ag", "Ag", "Ag", "Ag", "Ag", "Ag", "Ag", "Ag", "Ag", "Ag", "Ag", "Ag", "Ag", "Ag", "Ag", "Ag", "Ag", "Ag", "Ag", "Ag", "Ag", "Ag", "Ag", "Ag", "Ag", "Ag", "Ag", "Ag", "Ag", "Ag", "Ag", "Ag", "Ag", "Ag", "Ag", "Ag", "Ag", "W"], "cell": [[8.2096, 0.0, 0.0], [0.0, 9.178612, 0.0], [-2.086607, -0.99435, 21.018016]], "positions": [[4.314993, 8.210714, 16.667155], [6.144524, 0.970053, 17.352314], [4.10978, 2.713474, 18.348186], [4.121472, -0.035832, 19.295582], [6.141232, 1.790689, 20.169608], [6.143778, -0.962565, 21.099159], [2.072486, 1.884693, 1.003921], [4.122814, 3.707025, 1.872401], [4.116893, 0.997209, 2.791644], [2.070785, 2.79279, 3.856513], [2.068488, 0.022001, 4.42567], [4.051734, 1.761529, 15.313727], [6.153282, 3.688842, 14.017348], [2.051117, 0.974468, 13.031916], [4.121021, 2.748588, 12.299724], [4.141757, 0.007637, 11.346613], [2.050775, 1.863885, 10.376645], [4.097516, 3.652904, 9.607135], [4.108862, 0.956757, 8.622899], [6.160004, 2.741081, 7.604805], [2.053505, -0.043096, 7.036051], [4.120713, 1.785253, 5.717702], [6.145904, 3.646676, 16.63215], [-0.014909, 5.446925, 17.278712], [6.146004, 7.204382, 18.423875], [6.143856, 4.539698, 19.280971], [0.033994, 6.369318, 20.118627], [-0.013091, 3.646081, 21.088378], [4.12166, 6.462675, 0.988632], [6.161662, 8.284495, 1.811167], [6.175228, 5.59882, 2.808897], [4.118527, 7.383839, 3.832532], [4.121128, 4.627189, 4.441726], [6.148697, 6.318106, 15.330588], [-0.26291, 8.242186, 13.976301], [4.098768, 5.480767, 13.370724], [6.152522, 7.217783, 12.212711], [6.155443, 4.571546, 11.367488], [4.057632, 6.406382, 10.499531], [6.156146, 8.2188, 9.57902], [6.159152, 5.540797, 8.665737], [0.002623, 7.328204, 7.636087], [4.115394, 4.57014, 7.034094], [6.169156, 6.396572, 5.733535], [-0.231963, 8.213996, 16.665647], [2.038343, 0.938401, 17.576924], [-0.033054, 2.713837, 18.350538], [-0.045529, -0.03422, 19.294434], [2.037493, 1.825585, 20.220579], [2.035075, -0.958779, 21.024998], [6.172887, 1.882626, 1.00327], [0.017114, 3.702585, 1.842893], [0.021535, 1.007018, 2.805138], [6.169365, 2.792692, 3.846465], [6.173456, 0.021418, 4.399243], [0.036275, 1.76159, 15.314229], [2.048489, 3.576608, 14.000999], [6.15312, 1.019774, 13.278116], [-0.021089, 2.748449, 12.301096], [-0.040737, 0.00794, 11.346769], [6.157404, 1.832239, 10.439882], [0.005088, 3.653485, 9.603751], [-0.00337, 0.955251, 8.622126], [2.054254, 2.747487, 7.556647], [6.157404, -0.030939, 7.000702], [0.002472, 1.786337, 5.716698], [2.03977, 3.552603, 16.646278], [4.095251, 5.444983, 17.280294], [2.038464, 7.300995, 18.126357], [2.036445, 4.570468, 19.238592], [4.042233, 6.368049, 20.114526], [4.086591, 3.64764, 21.087193], [0.018769, 6.476196, 0.977184], [2.083046, 8.286645, 1.824631], [2.067225, 5.597146, 2.809842], [0.017038, 7.383892, 3.822846], [0.016216, 4.617066, 4.42732], [2.045751, 6.083641, 15.332982], [4.357057, 8.244636, 13.977937], [-0.000436, 5.480639, 13.368925], [2.048996, 7.339891, 12.5324], [2.050633, 4.621202, 11.411243], [0.043836, 6.407283, 10.500209], [2.051461, 8.228196, 9.663108], [2.051186, 5.53819, 8.642537], [4.105884, 7.327572, 7.631665], [-0.008151, 4.571985, 7.02488], [2.056474, 6.392171, 5.734089], [2.044662, -0.386283, 15.292293]]}}, {"cell": "clean Σ9(221) tilt boundary", "dft_version": "0.2.0", "k_mesh": [4, 4, 2], "energy_eV": -729973.9654584253, "stress_GPa": [[0.9094, 0.0, -0.0], [0.0, -0.1898, 0.0012], [-0.0, 0.0012, -0.1653]], "total_site_moment_bohr_magnetons": 0.0, "start_made_by": "relaxation in the learned potential PET-OMat", "start_angstrom": {"symbols": ["Ag", "Ag", "Ag", "Ag", "Ag", "Ag", "Ag", "Ag", "Ag", "Ag", "Ag", "Ag", "Ag", "Ag", "Ag", "Ag", "Ag", "Ag", "Ag", "Ag", "Ag", "Ag", "Ag", "Ag", "Ag", "Ag", "Ag", "Ag", "Ag", "Ag", "Ag", "Ag", "Ag", "Ag", "Ag", "Ag", "Ag", "Ag", "Ag", "Ag", "Ag", "Ag", "Ag", "Ag", "Ag", "Ag", "Ag", "Ag", "Ag", "Ag", "Ag", "Ag", "Ag", "Ag", "Ag", "Ag", "Ag", "Ag", "Ag", "Ag", "Ag", "Ag", "Ag", "Ag", "Ag", "Ag", "Ag", "Ag", "Ag", "Ag", "Ag", "Ag", "Ag", "Ag", "Ag", "Ag", "Ag", "Ag", "Ag", "Ag", "Ag", "Ag", "Ag", "Ag", "Ag", "Ag", "Ag", "Ag", "Ag", "Ag", "Ag", "Ag", "Ag", "Ag", "Ag", "Ag"], "cell": [[8.707596, 0.0, -0.0], [-0.0, 8.707596, -0.0], [0.0, -0.87076, 22.539511]], "positions": [[0.721107, 5.164327, 16.982692], [2.172373, 0.85327, 18.207372], [0.721107, 3.188183, 18.85959], [2.172373, 5.669962, 19.395938], [0.721107, -0.659623, 20.12996], [2.172373, 1.745143, 20.911504], [0.721107, 4.210205, 21.51801], [2.172373, 6.636723, 22.15543], [0.721107, 1.18628, 0.41057], [2.172373, 3.612797, 1.04799], [0.721107, 6.07786, 1.654497], [2.172373, 8.482626, 2.43604], [0.721107, 2.153041, 3.170062], [2.172373, 4.634819, 3.706411], [0.721107, 6.969732, 4.358628], [2.172373, 2.658675, 5.583309], [2.172373, 7.520952, 16.382705], [0.721107, 1.277627, 15.784224], [2.172373, 3.648886, 15.05628], [0.721107, 6.07953, 14.312937], [2.172373, -0.187838, 13.683051], [0.721107, 2.218915, 13.018023], [2.172373, 4.634779, 12.289835], [0.721107, 7.057175, 11.613167], [2.172373, 0.765828, 10.952833], [0.721107, 3.188224, 10.276165], [2.172373, 5.604088, 9.547977], [0.721107, 8.010841, 8.882949], [2.172373, 1.743473, 8.253064], [0.721107, 4.174116, 7.50972], [2.172373, 6.545376, 6.781776], [0.721107, 0.302051, 6.183296], [3.623639, 5.164327, 16.982692], [5.074905, 0.85327, 18.207372], [3.623639, 3.188183, 18.85959], [5.074905, 5.669962, 19.395938], [3.623639, -0.659623, 20.12996], [5.074905, 1.745143, 20.911504], [3.623639, 4.210205, 21.51801], [5.074905, 6.636723, 22.15543], [3.623639, 1.18628, 0.41057], [5.074905, 3.612797, 1.04799], [3.623639, 6.07786, 1.654497], [5.074905, 8.482626, 2.43604], [3.623639, 2.153041, 3.170062], [5.074905, 4.634819, 3.706411], [3.623639, 6.969732, 4.358628], [5.074905, 2.658675, 5.583309], [5.074905, 7.520952, 16.382705], [3.623639, 1.277627, 15.784224], [5.074905, 3.648886, 15.05628], [3.623639, 6.07953, 14.312937], [5.074905, -0.187838, 13.683051], [3.623639, 2.218915, 13.018023], [5.074905, 4.634779, 12.289835], [3.623639, 7.057175, 11.613167], [5.074905, 0.765828, 10.952833], [3.623639, 3.188224, 10.276165], [5.074905, 5.604088, 9.547977], [3.623639, 8.010841, 8.882949], [5.074905, 1.743473, 8.253064], [3.623639, 4.174116, 7.50972], [5.074905, 6.545376, 6.781776], [3.623639, 0.302051, 6.183296], [6.526171, 5.164327, 16.982692], [7.977437, 0.85327, 18.207372], [6.526171, 3.188183, 18.85959], [7.977437, 5.669962, 19.395938], [6.526171, -0.659623, 20.12996], [7.977437, 1.745143, 20.911504], [6.526171, 4.210205, 21.51801], [7.977437, 6.636723, 22.15543], [6.526171, 1.18628, 0.41057], [7.977437, 3.612797, 1.04799], [6.526171, 6.07786, 1.654497], [7.977437, 8.482626, 2.43604], [6.526171, 2.153041, 3.170062], [7.977437, 4.634819, 3.706411], [6.526171, 6.969732, 4.358628], [7.977437, 2.658675, 5.583309], [7.977437, 7.520952, 16.382705], [6.526171, 1.277627, 15.784224], [7.977437, 3.648886, 15.05628], [6.526171, 6.07953, 14.312937], [7.977437, -0.187838, 13.683051], [6.526171, 2.218915, 13.018023], [7.977437, 4.634779, 12.289835], [6.526171, 7.057175, 11.613167], [7.977437, 0.765828, 10.952833], [6.526171, 3.188224, 10.276165], [7.977437, 5.604088, 9.547977], [6.526171, 8.010841, 8.882949], [7.977437, 1.743473, 8.253064], [6.526171, 4.174116, 7.50972], [7.977437, 6.545376, 6.781776], [6.526171, 0.302051, 6.183296]]}, "relaxed_by_dft_angstrom": {"symbols": ["Ag", "Ag", "Ag", "Ag", "Ag", "Ag", "Ag", "Ag", "Ag", "Ag", "Ag", "Ag", "Ag", "Ag", "Ag", "Ag", "Ag", "Ag", "Ag", "Ag", "Ag", "Ag", "Ag", "Ag", "Ag", "Ag", "Ag", "Ag", "Ag", "Ag", "Ag", "Ag", "Ag", "Ag", "Ag", "Ag", "Ag", "Ag", "Ag", "Ag", "Ag", "Ag", "Ag", "Ag", "Ag", "Ag", "Ag", "Ag", "Ag", "Ag", "Ag", "Ag", "Ag", "Ag", "Ag", "Ag", "Ag", "Ag", "Ag", "Ag", "Ag", "Ag", "Ag", "Ag", "Ag", "Ag", "Ag", "Ag", "Ag", "Ag", "Ag", "Ag", "Ag", "Ag", "Ag", "Ag", "Ag", "Ag", "Ag", "Ag", "Ag", "Ag", "Ag", "Ag", "Ag", "Ag", "Ag", "Ag", "Ag", "Ag", "Ag", "Ag", "Ag", "Ag", "Ag", "Ag"], "cell": [[8.707596, 0.0, 0.0], [0.0, 8.707596, 0.0], [0.0, -0.87076, 22.539511]], "positions": [[0.721107, 5.164327, 16.982692], [2.172373, 0.85327, 18.207372], [0.721107, 3.188183, 18.85959], [2.172373, 5.669962, 19.395938], [0.721107, -0.659623, 20.12996], [2.172373, 1.745143, 20.911504], [0.721107, 4.210205, 21.51801], [2.172373, 6.636723, 22.15543], [0.721107, 1.18628, 0.41057], [2.172373, 3.612797, 1.04799], [0.721107, 6.07786, 1.654497], [2.172373, 8.482626, 2.43604], [0.721107, 2.153041, 3.170062], [2.172373, 4.634819, 3.706411], [0.721107, 6.969732, 4.358628], [2.172373, 2.658675, 5.583309], [2.172373, 7.520952, 16.382705], [0.721107, 1.277627, 15.784224], [2.172373, 3.648886, 15.05628], [0.721107, 6.07953, 14.312937], [2.172373, -0.187838, 13.683051], [0.721107, 2.218915, 13.018023], [2.172373, 4.634779, 12.289835], [0.721107, 7.057175, 11.613167], [2.172373, 0.765828, 10.952833], [0.721107, 3.188224, 10.276165], [2.172373, 5.604088, 9.547977], [0.721107, 8.010841, 8.882949], [2.172373, 1.743473, 8.253064], [0.721107, 4.174116, 7.50972], [2.172373, 6.545376, 6.781776], [0.721107, 0.302051, 6.183296], [3.623639, 5.164327, 16.982692], [5.074905, 0.85327, 18.207372], [3.623639, 3.188183, 18.85959], [5.074905, 5.669962, 19.395938], [3.623639, -0.659623, 20.12996], [5.074905, 1.745143, 20.911504], [3.623639, 4.210205, 21.51801], [5.074905, 6.636723, 22.15543], [3.623639, 1.18628, 0.41057], [5.074905, 3.612797, 1.04799], [3.623639, 6.07786, 1.654497], [5.074905, 8.482626, 2.43604], [3.623639, 2.153041, 3.170062], [5.074905, 4.634819, 3.706411], [3.623639, 6.969732, 4.358628], [5.074905, 2.658675, 5.583309], [5.074905, 7.520952, 16.382705], [3.623639, 1.277627, 15.784224], [5.074905, 3.648886, 15.05628], [3.623639, 6.07953, 14.312937], [5.074905, -0.187838, 13.683051], [3.623639, 2.218915, 13.018023], [5.074905, 4.634779, 12.289835], [3.623639, 7.057175, 11.613167], [5.074905, 0.765828, 10.952833], [3.623639, 3.188224, 10.276165], [5.074905, 5.604088, 9.547977], [3.623639, 8.010841, 8.882949], [5.074905, 1.743473, 8.253064], [3.623639, 4.174116, 7.50972], [5.074905, 6.545376, 6.781776], [3.623639, 0.302051, 6.183296], [6.526171, 5.164327, 16.982692], [7.977437, 0.85327, 18.207372], [6.526171, 3.188183, 18.85959], [7.977437, 5.669962, 19.395938], [6.526171, -0.659623, 20.12996], [7.977437, 1.745143, 20.911504], [6.526171, 4.210205, 21.51801], [7.977437, 6.636723, 22.15543], [6.526171, 1.18628, 0.41057], [7.977437, 3.612797, 1.04799], [6.526171, 6.07786, 1.654497], [7.977437, 8.482626, 2.43604], [6.526171, 2.153041, 3.170062], [7.977437, 4.634819, 3.706411], [6.526171, 6.969732, 4.358628], [7.977437, 2.658675, 5.583309], [7.977437, 7.520952, 16.382705], [6.526171, 1.277627, 15.784224], [7.977437, 3.648886, 15.05628], [6.526171, 6.07953, 14.312937], [7.977437, -0.187838, 13.683051], [6.526171, 2.218915, 13.018023], [7.977437, 4.634779, 12.289835], [6.526171, 7.057175, 11.613167], [7.977437, 0.765828, 10.952833], [6.526171, 3.188224, 10.276165], [7.977437, 5.604088, 9.547977], [6.526171, 8.010841, 8.882949], [7.977437, 1.743473, 8.253064], [6.526171, 4.174116, 7.50972], [7.977437, 6.545376, 6.781776], [6.526171, 0.302051, 6.183296]]}}, {"cell": "Σ9(221) tilt boundary with one W", "site": "in place of one Ag, 0.0 Å from site 8, with like sites only 2.90 Å apart, 12 neighbours at 2.84–2.92 Å and the next at 4.03, +1.9 µB", "energy_from_the_grain_eV": 0.069, "dft_version": "0.2.0", "k_mesh": [4, 4, 2], "energy_eV": -732763.6270651044, "stress_GPa": [[0.8569, -0.0, -0.0], [-0.0, -0.184, 0.0001], [-0.0, 0.0001, -0.031]], "total_site_moment_bohr_magnetons": 2.28, "start_made_by": "relaxation in the learned potential PET-OMat", "start_angstrom": {"symbols": ["Ag", "Ag", "Ag", "Ag", "Ag", "W", "Ag", "Ag", "Ag", "Ag", "Ag", "Ag", "Ag", "Ag", "Ag", "Ag", "Ag", "Ag", "Ag", "Ag", "Ag", "Ag", "Ag", "Ag", "Ag", "Ag", "Ag", "Ag", "Ag", "Ag", "Ag", "Ag", "Ag", "Ag", "Ag", "Ag", "Ag", "Ag", "Ag", "Ag", "Ag", "Ag", "Ag", "Ag", "Ag", "Ag", "Ag", "Ag", "Ag", "Ag", "Ag", "Ag", "Ag", "Ag", "Ag", "Ag", "Ag", "Ag", "Ag", "Ag", "Ag", "Ag", "Ag", "Ag", "Ag", "Ag", "Ag", "Ag", "Ag", "Ag", "Ag", "Ag", "Ag", "Ag", "Ag", "Ag", "Ag", "Ag", "Ag", "Ag", "Ag", "Ag", "Ag", "Ag", "Ag", "Ag", "Ag", "Ag", "Ag", "Ag", "Ag", "Ag", "Ag", "Ag", "Ag", "Ag"], "cell": [[8.707596, 0.0, 0.0], [0.0, 8.707596, 0.0], [0.0, -0.87076, 22.539511]], "positions": [[0.71744, 5.161408, 16.992522], [2.173317, 0.877189, 18.228645], [0.741856, 3.198033, 18.899106], [2.173317, 5.716448, 19.394624], [0.736036, -0.611372, 20.155707], [2.173317, 1.75646, 20.925167], [0.736731, 4.192203, 21.527094], [2.173317, 6.630907, 22.163972], [0.734945, 1.211142, 0.392921], [2.173317, 3.610275, 1.046613], [0.71913, 6.082266, 1.659946], [2.173317, 8.491871, 2.425309], [0.719628, 2.152615, 3.177626], [2.173317, 4.639358, 3.710303], [0.721529, 6.9847, 4.349468], [2.173317, 2.660222, 5.585898], [2.173317, 7.52435, 16.405392], [0.727263, 1.26881, 15.783436], [2.173317, 3.649504, 15.060739], [0.721611, 6.075241, 14.322086], [2.173317, -0.194692, 13.692944], [0.721417, 2.216812, 13.022375], [2.173317, 4.633856, 12.295635], [0.721784, 7.054743, 11.619098], [2.173317, 0.762905, 10.960228], [0.722153, 3.187368, 10.281215], [2.173317, 5.604543, 9.551326], [0.72248, 8.008941, 8.88601], [2.173317, 1.742432, 8.256781], [0.722568, 4.172869, 7.514799], [2.173317, 6.543417, 6.775641], [0.72233, 0.303092, 6.187607], [3.629194, 5.161408, 16.992522], [5.081341, 0.870588, 18.199262], [3.604778, 3.198033, 18.899106], [5.071624, 5.688959, 19.406027], [3.610598, -0.611372, 20.155707], [5.051645, 1.762048, 20.913155], [3.609903, 4.192203, 21.527094], [5.070544, 6.641665, 22.152926], [3.611689, 1.211142, 0.392921], [5.086028, 3.620688, 1.065101], [3.627504, 6.082266, 1.659946], [5.074414, 8.491862, 2.420306], [3.627005, 2.152615, 3.177626], [5.075997, 4.641054, 3.717193], [3.625104, 6.9847, 4.349468], [5.077276, 2.659292, 5.587888], [5.077386, 7.52008, 16.391631], [3.619371, 1.26881, 15.783436], [5.074642, 3.643558, 15.06843], [3.625023, 6.075241, 14.322086], [5.076731, -0.193581, 13.685632], [3.625217, 2.216812, 13.022375], [5.076302, 4.631646, 12.296277], [3.62485, 7.054743, 11.619098], [5.076243, 0.763913, 10.956757], [3.624481, 3.187368, 10.281215], [5.075061, 5.603087, 9.551265], [3.624154, 8.008941, 8.88601], [5.075366, 1.743074, 8.258383], [3.624066, 4.172869, 7.514799], [5.07258, 6.544357, 6.778665], [3.624304, 0.303092, 6.187607], [6.527115, 5.163133, 16.995333], [7.972889, 0.870588, 18.199262], [6.527115, 3.196295, 18.870286], [7.982606, 5.688959, 19.406027], [6.527115, -0.643094, 20.12677], [8.002585, 1.762048, 20.913155], [6.527115, 4.219404, 21.52617], [7.983686, 6.641665, 22.152926], [6.527115, 1.199183, 0.399638], [7.968202, 3.620688, 1.065101], [6.527115, 6.086916, 1.656731], [7.979816, 8.491862, 2.420306], [6.527115, 2.15246, 3.173008], [7.978233, 4.641054, 3.717193], [6.527115, 6.980295, 4.359394], [7.976954, 2.659292, 5.587888], [7.976844, 7.52008, 16.391631], [6.527115, 1.271491, 15.784716], [7.979588, 3.643558, 15.06843], [6.527115, 6.075164, 14.319978], [7.977499, -0.193581, 13.685632], [6.527115, 2.217061, 13.024126], [7.977928, 4.631646, 12.296277], [6.527115, 7.053127, 11.615077], [7.977987, 0.763913, 10.956757], [6.527115, 3.187862, 10.279103], [7.979169, 5.603087, 9.551265], [6.527115, 8.007764, 8.88508], [7.978864, 1.743074, 8.258383], [6.527115, 4.176885, 7.510649], [7.98165, 6.544357, 6.778665], [6.527115, 0.302876, 6.191684]]}, "relaxed_by_dft_angstrom": {"symbols": ["Ag", "Ag", "Ag", "Ag", "Ag", "W", "Ag", "Ag", "Ag", "Ag", "Ag", "Ag", "Ag", "Ag", "Ag", "Ag", "Ag", "Ag", "Ag", "Ag", "Ag", "Ag", "Ag", "Ag", "Ag", "Ag", "Ag", "Ag", "Ag", "Ag", "Ag", "Ag", "Ag", "Ag", "Ag", "Ag", "Ag", "Ag", "Ag", "Ag", "Ag", "Ag", "Ag", "Ag", "Ag", "Ag", "Ag", "Ag", "Ag", "Ag", "Ag", "Ag", "Ag", "Ag", "Ag", "Ag", "Ag", "Ag", "Ag", "Ag", "Ag", "Ag", "Ag", "Ag", "Ag", "Ag", "Ag", "Ag", "Ag", "Ag", "Ag", "Ag", "Ag", "Ag", "Ag", "Ag", "Ag", "Ag", "Ag", "Ag", "Ag", "Ag", "Ag", "Ag", "Ag", "Ag", "Ag", "Ag", "Ag", "Ag", "Ag", "Ag", "Ag", "Ag", "Ag", "Ag"], "cell": [[8.707596, 0.0, 0.0], [0.0, 8.707596, 0.0], [0.0, -0.87076, 22.539511]], "positions": [[0.716102, 5.164948, 16.983471], [2.173317, 0.862942, 18.214095], [0.729801, 3.202996, 18.871037], [2.173317, 5.721939, 19.380681], [0.72716, -0.640021, 20.142275], [2.173317, 1.755083, 20.905904], [0.732117, 4.215453, 21.518726], [2.173317, 6.641041, 22.169819], [0.72731, 1.206812, 0.404234], [2.173317, 3.618378, 1.055551], [0.722699, 6.083906, 1.663434], [2.173317, 8.500492, 2.445342], [0.71903, 2.148857, 3.180646], [2.173317, 4.636122, 3.723043], [0.721747, 6.974551, 4.353293], [2.173317, 2.658651, 5.58935], [2.173317, 7.52115, 16.404276], [0.723818, 1.275342, 15.78786], [2.173317, 3.645681, 15.070673], [0.720356, 6.080737, 14.321451], [2.173317, -0.189739, 13.693757], [0.722081, 2.220898, 13.01913], [2.173317, 4.635465, 12.300471], [0.720296, 7.055623, 11.619231], [2.173317, 0.762741, 10.958766], [0.723416, 3.188423, 10.275618], [2.173317, 5.602712, 9.552663], [0.722154, 8.006834, 8.879629], [2.173317, 1.736226, 8.2529], [0.723159, 4.177396, 7.505782], [2.173317, 6.540645, 6.77424], [0.721473, 0.301213, 6.171633], [3.630532, 5.164948, 16.983471], [5.078755, 0.866992, 18.211918], [3.616833, 3.202996, 18.871037], [5.074223, 5.694227, 19.397311], [3.619474, -0.640021, 20.142275], [5.067697, 1.762525, 20.916242], [3.614517, 4.215453, 21.518726], [5.073061, 6.646155, 22.163875], [3.619324, 1.206812, 0.404234], [5.080357, 3.625457, 1.06339], [3.623935, 6.083906, 1.663434], [5.073081, 8.493156, 2.438353], [3.627604, 2.148857, 3.180646], [5.076293, 4.637817, 3.723381], [3.624887, 6.974551, 4.353293], [5.078743, 2.659676, 5.588589], [5.078613, 7.522328, 16.406917], [3.622816, 1.275342, 15.78786], [5.076203, 3.638496, 15.074091], [3.626278, 6.080737, 14.321451], [5.076153, -0.189503, 13.693447], [3.624553, 2.220898, 13.01913], [5.077706, 4.630065, 12.301312], [3.626338, 7.055623, 11.619231], [5.075493, 0.763608, 10.954966], [3.623218, 3.188423, 10.275618], [5.075223, 5.600868, 9.554673], [3.62448, 8.006834, 8.879629], [5.07344, 1.739278, 8.253732], [3.623475, 4.177396, 7.505782], [5.073459, 6.538081, 6.776525], [3.625161, 0.301213, 6.171633], [6.527115, 5.159931, 16.991334], [7.975475, 0.866992, 18.211918], [6.527115, 3.198436, 18.863265], [7.980007, 5.694227, 19.397311], [6.527115, -0.651184, 20.131617], [7.986533, 1.762525, 20.916242], [6.527115, 4.226797, 21.519761], [7.981169, 6.646155, 22.163875], [6.527115, 1.201155, 0.407976], [7.973873, 3.625457, 1.06339], [6.527115, 6.085886, 1.66268], [7.981149, 8.493156, 2.438353], [6.527115, 2.145137, 3.176152], [7.977937, 4.637817, 3.723381], [6.527115, 6.975436, 4.361294], [7.975487, 2.659676, 5.588589], [7.975617, 7.522328, 16.406917], [6.527115, 1.27507, 15.794291], [7.978027, 3.638496, 15.074091], [6.527115, 6.079434, 14.323851], [7.978077, -0.189503, 13.693447], [6.527115, 2.217093, 13.021976], [7.976524, 4.630065, 12.301312], [6.527115, 7.055781, 11.618907], [7.978737, 0.763608, 10.954966], [6.527115, 3.186604, 10.27201], [7.979007, 5.600868, 9.554673], [6.527115, 8.004658, 8.880721], [7.98079, 1.739278, 8.253732], [6.527115, 4.180577, 7.506021], [7.980771, 6.538081, 6.776525], [6.527115, 0.301464, 6.181058]]}}, {"cell": "Σ9(221) tilt boundary with one W", "site": "in place of one Ag, 0.0 Å from site 4, with like sites only 2.90 Å apart, 11 neighbours at 2.86–2.93 Å and the next at 3.59, +2.2 µB", "energy_from_the_grain_eV": 0.146, "dft_version": "0.2.0", "k_mesh": [4, 4, 2], "energy_eV": -732763.5494229494, "stress_GPa": [[0.8546, -0.0, -0.0], [-0.0, -0.2021, 0.0306], [-0.0, 0.0306, 0.0241]], "total_site_moment_bohr_magnetons": 2.54, "start_made_by": "relaxation in the learned potential PET-OMat", "start_angstrom": {"symbols": ["Ag", "Ag", "Ag", "Ag", "Ag", "Ag", "Ag", "Ag", "Ag", "Ag", "Ag", "Ag", "Ag", "Ag", "Ag", "Ag", "Ag", "W", "Ag", "Ag", "Ag", "Ag", "Ag", "Ag", "Ag", "Ag", "Ag", "Ag", "Ag", "Ag", "Ag", "Ag", "Ag", "Ag", "Ag", "Ag", "Ag", "Ag", "Ag", "Ag", "Ag", "Ag", "Ag", "Ag", "Ag", "Ag", "Ag", "Ag", "Ag", "Ag", "Ag", "Ag", "Ag", "Ag", "Ag", "Ag", "Ag", "Ag", "Ag", "Ag", "Ag", "Ag", "Ag", "Ag", "Ag", "Ag", "Ag", "Ag", "Ag", "Ag", "Ag", "Ag", "Ag", "Ag", "Ag", "Ag", "Ag", "Ag", "Ag", "Ag", "Ag", "Ag", "Ag", "Ag", "Ag", "Ag", "Ag", "Ag", "Ag", "Ag", "Ag", "Ag", "Ag", "Ag", "Ag", "Ag"], "cell": [[8.707596, 0.0, 0.0], [0.0, 8.707596, 0.0], [0.0, -0.87076, 22.539511]], "positions": [[0.722051, 5.214008, 17.000625], [2.15184, 0.894443, 18.170066], [0.722051, 3.207725, 18.824315], [2.177738, 5.679236, 19.408607], [0.722051, -0.641654, 20.108532], [2.173094, 1.757142, 20.903133], [0.722051, 4.215744, 21.507668], [2.172551, 6.652692, 22.147705], [0.722051, 1.198944, 0.403025], [2.171801, 3.623264, 1.04746], [0.722051, 6.088349, 1.650353], [2.172294, 8.491682, 2.430783], [0.722051, 2.160489, 3.170215], [2.172778, 4.642036, 3.709724], [0.722051, 6.980723, 4.360538], [2.171485, 2.663517, 5.58979], [2.167872, 7.538139, 16.383067], [0.722051, 1.231552, 15.737967], [2.149999, 3.605367, 15.134952], [0.722051, 6.0604, 14.321814], [2.160998, -0.190914, 13.694042], [0.722051, 2.212284, 13.042893], [2.174108, 4.624825, 12.314146], [0.722051, 7.041114, 11.617069], [2.174876, 0.761227, 10.959618], [0.722051, 3.184563, 10.294408], [2.175949, 5.598398, 9.561144], [0.722051, 8.005699, 8.893853], [2.173333, 1.744385, 8.263493], [0.722051, 4.175922, 7.521336], [2.174174, 6.546946, 6.788336], [0.722051, 0.304109, 6.195936], [3.6248, 5.177339, 16.99155], [5.075849, 0.872024, 18.201767], [3.625175, 3.200003, 18.863541], [5.075849, 5.681664, 19.400987], [3.62387, -0.636263, 20.118683], [5.075849, 1.757239, 20.907664], [3.624281, 4.218929, 21.522175], [5.075849, 6.648673, 22.153722], [3.62473, 1.200353, 0.408738], [5.075849, 3.622809, 1.052056], [3.622176, 6.088678, 1.654212], [5.075849, 8.492208, 2.43204], [3.62346, 2.160231, 3.175239], [5.075849, 4.644061, 3.708351], [3.624003, 6.980381, 4.359764], [5.075849, 2.666751, 5.588402], [5.075849, 7.522166, 16.392286], [3.603406, 1.267982, 15.780197], [5.075849, 3.639826, 15.076683], [3.621279, 6.065562, 14.32565], [5.075849, -0.195951, 13.688337], [3.6263, 2.219791, 13.03104], [5.075849, 4.630523, 12.304514], [3.623417, 7.050574, 11.626099], [5.075849, 0.760747, 10.964203], [3.625166, 3.185266, 10.290881], [5.075849, 5.601275, 9.555538], [3.625273, 8.009425, 8.892122], [5.075849, 1.744167, 8.260868], [3.624797, 4.173642, 7.520076], [5.075849, 6.547643, 6.78525], [3.624189, 0.306917, 6.190751], [6.526898, 5.177339, 16.99155], [7.999858, 0.894443, 18.170066], [6.526523, 3.200003, 18.863541], [7.97396, 5.679236, 19.408607], [6.527829, -0.636263, 20.118683], [7.978604, 1.757142, 20.903133], [6.527417, 4.218929, 21.522175], [7.979147, 6.652692, 22.147705], [6.526969, 1.200353, 0.408738], [7.979898, 3.623264, 1.04746], [6.529522, 6.088678, 1.654212], [7.979404, 8.491682, 2.430783], [6.528238, 2.160231, 3.175239], [7.97892, 4.642036, 3.709724], [6.527695, 6.980381, 4.359764], [7.980214, 2.663517, 5.58979], [7.983826, 7.538139, 16.383067], [6.548292, 1.267982, 15.780197], [8.0017, 3.605367, 15.134952], [6.530419, 6.065562, 14.32565], [7.9907, -0.190914, 13.694042], [6.525398, 2.219791, 13.03104], [7.97759, 4.624825, 12.314146], [6.528282, 7.050574, 11.626099], [7.976822, 0.761227, 10.959618], [6.526533, 3.185266, 10.290881], [7.975749, 5.598398, 9.561144], [6.526426, 8.009425, 8.892122], [7.978365, 1.744385, 8.263493], [6.526901, 4.173642, 7.520076], [7.977525, 6.546946, 6.788336], [6.527509, 0.306917, 6.190751]]}, "relaxed_by_dft_angstrom": {"symbols": ["Ag", "Ag", "Ag", "Ag", "Ag", "Ag", "Ag", "Ag", "Ag", "Ag", "Ag", "Ag", "Ag", "Ag", "Ag", "Ag", "Ag", "W", "Ag", "Ag", "Ag", "Ag", "Ag", "Ag", "Ag", "Ag", "Ag", "Ag", "Ag", "Ag", "Ag", "Ag", "Ag", "Ag", "Ag", "Ag", "Ag", "Ag", "Ag", "Ag", "Ag", "Ag", "Ag", "Ag", "Ag", "Ag", "Ag", "Ag", "Ag", "Ag", "Ag", "Ag", "Ag", "Ag", "Ag", "Ag", "Ag", "Ag", "Ag", "Ag", "Ag", "Ag", "Ag", "Ag", "Ag", "Ag", "Ag", "Ag", "Ag", "Ag", "Ag", "Ag", "Ag", "Ag", "Ag", "Ag", "Ag", "Ag", "Ag", "Ag", "Ag", "Ag", "Ag", "Ag", "Ag", "Ag", "Ag", "Ag", "Ag", "Ag", "Ag", "Ag", "Ag", "Ag", "Ag", "Ag"], "cell": [[8.707596, 0.0, 0.0], [0.0, 8.707596, 0.0], [0.0, -0.87076, 22.539511]], "positions": [[0.722051, 5.174914, 16.981576], [2.169027, 0.858595, 18.2148], [0.722051, 3.188678, 18.826039], [2.173534, 5.690406, 19.393966], [0.722051, -0.65393, 20.142059], [2.174825, 1.75863, 20.912942], [0.722051, 4.222683, 21.499971], [2.175354, 6.646543, 22.165682], [0.722051, 1.198189, 0.410624], [2.169702, 3.62643, 1.055253], [0.722051, 6.085437, 1.658469], [2.173583, 8.496223, 2.445334], [0.722051, 2.152336, 3.175212], [2.17187, 4.638409, 3.724964], [0.722051, 6.975605, 4.357592], [2.17097, 2.656779, 5.589521], [2.170377, 7.528721, 16.395558], [0.722051, 1.287411, 15.785664], [2.166629, 3.646886, 15.071017], [0.722051, 6.080513, 14.314412], [2.164687, -0.179207, 13.696629], [0.722051, 2.218917, 13.013571], [2.17329, 4.636036, 12.299512], [0.722051, 7.056787, 11.611488], [2.175928, 0.760494, 10.951874], [0.722051, 3.187503, 10.274873], [2.175584, 5.597489, 9.553087], [0.722051, 8.003252, 8.878624], [2.17275, 1.739795, 8.255635], [0.722051, 4.180426, 7.504648], [2.175057, 6.538331, 6.777914], [0.722051, 0.29921, 6.180017], [3.6249, 5.164626, 16.98529], [5.075849, 0.868517, 18.217291], [3.624651, 3.200479, 18.860925], [5.075849, 5.691208, 19.393168], [3.627964, -0.650237, 20.136071], [5.075849, 1.760274, 20.915174], [3.623939, 4.223095, 21.519475], [5.075849, 6.643632, 22.171095], [3.625157, 1.198868, 0.413085], [5.075849, 3.623046, 1.061746], [3.622654, 6.082351, 1.66557], [5.075849, 8.496034, 2.445505], [3.622808, 2.154923, 3.177902], [5.075849, 4.640542, 3.728706], [3.624355, 6.976741, 4.357681], [5.075849, 2.656186, 5.587288], [5.075849, 7.524482, 16.405801], [3.613907, 1.287334, 15.799293], [5.075849, 3.640351, 15.073689], [3.625917, 6.084363, 14.321214], [5.075849, -0.184744, 13.699189], [3.626429, 2.219737, 13.021227], [5.075849, 4.630159, 12.30555], [3.624558, 7.05364, 11.623397], [5.075849, 0.756133, 10.96178], [3.625417, 3.184656, 10.281079], [5.075849, 5.596821, 9.554049], [3.625718, 8.003702, 8.882784], [5.075849, 1.737716, 8.25652], [3.625813, 4.174568, 7.505283], [5.075849, 6.537802, 6.77858], [3.624668, 0.301642, 6.179444], [6.526798, 5.164626, 16.98529], [7.982671, 0.858595, 18.2148], [6.527047, 3.200479, 18.860925], [7.978164, 5.690406, 19.393966], [6.523735, -0.650237, 20.136071], [7.976873, 1.75863, 20.912942], [6.527759, 4.223095, 21.519475], [7.976344, 6.646543, 22.165682], [6.526542, 1.198868, 0.413085], [7.981996, 3.62643, 1.055253], [6.529045, 6.082351, 1.66557], [7.978115, 8.496223, 2.445334], [6.528891, 2.154923, 3.177902], [7.979828, 4.638409, 3.724964], [6.527343, 6.976741, 4.357681], [7.980729, 2.656779, 5.589521], [7.981321, 7.528721, 16.395558], [6.537791, 1.287334, 15.799293], [7.98507, 3.646886, 15.071017], [6.525781, 6.084363, 14.321214], [7.987011, -0.179207, 13.696629], [6.525269, 2.219737, 13.021227], [7.978409, 4.636036, 12.299512], [6.52714, 7.05364, 11.623397], [7.97577, 0.760494, 10.951874], [6.526281, 3.184656, 10.281079], [7.976115, 5.597489, 9.553087], [6.52598, 8.003702, 8.882784], [7.978948, 1.739795, 8.255635], [6.525885, 4.174568, 7.505283], [7.976641, 6.538331, 6.777914], [6.52703, 0.301642, 6.179444]]}}, {"cell": "Σ9(221) tilt boundary with one W", "site": "in place of one Ag, 0.0 Å from site 7, with like sites only 2.90 Å apart, 11 neighbours at 2.84–2.92 Å and the next at 4.08, +2.1 µB", "energy_from_the_grain_eV": 0.164, "dft_version": "0.2.0", "k_mesh": [4, 4, 2], "energy_eV": -732763.5316908541, "stress_GPa": [[0.8551, -0.0, -0.0], [-0.0, -0.1635, 0.0397], [-0.0, 0.0397, -0.0011]], "total_site_moment_bohr_magnetons": 2.45, "start_made_by": "relaxation in the learned potential PET-OMat", "start_angstrom": {"symbols": ["Ag", "Ag", "Ag", "Ag", "Ag", "Ag", "Ag", "Ag", "Ag", "Ag", "Ag", "Ag", "Ag", "Ag", "Ag", "Ag", "Ag", "Ag", "Ag", "Ag", "Ag", "Ag", "Ag", "Ag", "Ag", "Ag", "Ag", "Ag", "Ag", "W", "Ag", "Ag", "Ag", "Ag", "Ag", "Ag", "Ag", "Ag", "Ag", "Ag", "Ag", "Ag", "Ag", "Ag", "Ag", "Ag", "Ag", "Ag", "Ag", "Ag", "Ag", "Ag", "Ag", "Ag", "Ag", "Ag", "Ag", "Ag", "Ag", "Ag", "Ag", "Ag", "Ag", "Ag", "Ag", "Ag", "Ag", "Ag", "Ag", "Ag", "Ag", "Ag", "Ag", "Ag", "Ag", "Ag", "Ag", "Ag", "Ag", "Ag", "Ag", "Ag", "Ag", "Ag", "Ag", "Ag", "Ag", "Ag", "Ag", "Ag", "Ag", "Ag", "Ag", "Ag", "Ag", "Ag"], "cell": [[8.707596, 0.0, 0.0], [0.0, 8.707596, 0.0], [0.0, -0.87076, 22.539511]], "positions": [[0.722051, 5.163343, 16.982141], [2.172934, 0.863421, 18.209732], [0.722051, 3.196912, 18.872026], [2.17246, 5.678952, 19.399409], [0.722051, -0.648567, 20.134359], [2.172868, 1.753366, 20.921814], [0.722051, 4.218346, 21.5282], [2.173201, 6.650174, 22.159715], [0.722051, 1.199086, 0.423603], [2.17398, 3.619687, 1.065219], [0.722051, 6.092559, 1.657317], [2.173699, 8.500696, 2.447761], [0.722051, 2.160209, 3.198524], [2.17285, 4.652321, 3.713349], [0.722051, 6.989973, 4.350676], [2.151784, 2.721256, 5.617014], [2.172662, 7.524325, 16.385881], [0.722051, 1.279421, 15.781862], [2.173201, 3.649694, 15.052413], [0.722051, 6.08249, 14.313359], [2.173188, -0.1859, 13.680438], [0.722051, 2.221984, 13.005043], [2.173262, 4.634796, 12.291809], [0.722051, 7.059939, 11.61242], [2.173475, 0.759778, 10.947831], [0.722051, 3.19897, 10.253348], [2.166389, 5.603063, 9.546781], [0.722051, 8.004341, 8.865631], [2.169159, 1.743298, 8.254215], [0.722051, 4.136749, 7.584861], [2.149265, 6.467511, 6.7605], [0.722051, 0.301855, 6.172819], [3.623255, 5.164716, 16.986182], [5.075849, 0.865214, 18.207565], [3.624371, 3.196354, 18.872595], [5.075849, 5.677767, 19.401474], [3.625559, -0.649499, 20.132685], [5.075849, 1.752852, 20.920845], [3.62326, 4.219729, 21.528336], [5.075849, 6.646734, 22.162254], [3.624286, 1.197792, 0.419597], [5.075849, 3.621895, 1.059321], [3.621051, 6.088885, 1.660906], [5.075849, 8.490615, 2.434503], [3.625642, 2.154239, 3.198163], [5.075849, 4.645143, 3.708986], [3.625982, 6.98581, 4.360958], [5.075849, 2.677614, 5.600648], [5.075849, 7.522215, 16.389502], [3.623646, 1.277903, 15.782875], [5.075849, 3.648702, 15.059583], [3.623082, 6.081612, 14.316558], [5.075849, -0.187908, 13.688832], [3.625171, 2.216916, 13.016207], [5.075849, 4.638973, 12.298529], [3.624686, 7.057284, 11.612464], [5.075849, 0.755039, 10.948813], [3.632115, 3.182747, 10.288531], [5.075849, 5.601419, 9.557319], [3.620364, 8.000377, 8.869059], [5.075849, 1.733632, 8.258675], [3.606084, 4.171545, 7.534611], [5.075849, 6.542124, 6.775487], [3.611732, 0.311425, 6.180522], [6.528443, 5.164716, 16.986182], [7.978765, 0.863421, 18.209732], [6.527327, 3.196354, 18.872595], [7.979239, 5.678952, 19.399409], [6.526139, -0.649499, 20.132685], [7.97883, 1.753366, 20.921814], [6.528439, 4.219729, 21.528336], [7.978497, 6.650174, 22.159715], [6.527412, 1.197792, 0.419597], [7.977718, 3.619687, 1.065219], [6.530647, 6.088885, 1.660906], [7.977999, 8.500696, 2.447761], [6.526056, 2.154239, 3.198163], [7.978848, 4.652321, 3.713349], [6.525716, 6.98581, 4.360958], [7.999914, 2.721256, 5.617014], [7.979036, 7.524325, 16.385881], [6.528052, 1.277903, 15.782875], [7.978497, 3.649694, 15.052413], [6.528616, 6.081612, 14.316558], [7.978511, -0.1859, 13.680438], [6.526527, 2.216916, 13.016207], [7.978436, 4.634796, 12.291809], [6.527012, 7.057284, 11.612464], [7.978223, 0.759778, 10.947831], [6.519583, 3.182747, 10.288531], [7.985309, 5.603063, 9.546781], [6.531334, 8.000377, 8.869059], [7.982539, 1.743298, 8.254215], [6.545614, 4.171545, 7.534611], [8.002434, 6.467511, 6.7605], [6.539966, 0.311425, 6.180522]]}, "relaxed_by_dft_angstrom": {"symbols": ["Ag", "Ag", "Ag", "Ag", "Ag", "Ag", "Ag", "Ag", "Ag", "Ag", "Ag", "Ag", "Ag", "Ag", "Ag", "Ag", "Ag", "Ag", "Ag", "Ag", "Ag", "Ag", "Ag", "Ag", "Ag", "Ag", "Ag", "Ag", "Ag", "W", "Ag", "Ag", "Ag", "Ag", "Ag", "Ag", "Ag", "Ag", "Ag", "Ag", "Ag", "Ag", "Ag", "Ag", "Ag", "Ag", "Ag", "Ag", "Ag", "Ag", "Ag", "Ag", "Ag", "Ag", "Ag", "Ag", "Ag", "Ag", "Ag", "Ag", "Ag", "Ag", "Ag", "Ag", "Ag", "Ag", "Ag", "Ag", "Ag", "Ag", "Ag", "Ag", "Ag", "Ag", "Ag", "Ag", "Ag", "Ag", "Ag", "Ag", "Ag", "Ag", "Ag", "Ag", "Ag", "Ag", "Ag", "Ag", "Ag", "Ag", "Ag", "Ag", "Ag", "Ag", "Ag", "Ag"], "cell": [[8.707596, 0.0, 0.0], [0.0, 8.707596, 0.0], [0.0, -0.87076, 22.539511]], "positions": [[0.722051, 5.167341, 16.984433], [2.172674, 0.865884, 18.215808], [0.722051, 3.201482, 18.858711], [2.172151, 5.689952, 19.397041], [0.722051, -0.652017, 20.12985], [2.173959, 1.758386, 20.914851], [0.722051, 4.220102, 21.521952], [2.171545, 6.647063, 22.166518], [0.722051, 1.19797, 0.412141], [2.174085, 3.619994, 1.064713], [0.722051, 6.081575, 1.667001], [2.172065, 8.496495, 2.449169], [0.722051, 2.149977, 3.179859], [2.173395, 4.638926, 3.733225], [0.722051, 6.97429, 4.357709], [2.164947, 2.660677, 5.589104], [2.173569, 7.525294, 16.404942], [0.722051, 1.27661, 15.78824], [2.171522, 3.640458, 15.069621], [0.722051, 6.083919, 14.322964], [2.173566, -0.185146, 13.692011], [0.722051, 2.224319, 13.008351], [2.174505, 4.630723, 12.300748], [0.722051, 7.053831, 11.622231], [2.171862, 0.765259, 10.956054], [0.722051, 3.205083, 10.250307], [2.172824, 5.60539, 9.551275], [0.722051, 8.015092, 8.886628], [2.172858, 1.740926, 8.253307], [0.722051, 4.163452, 7.518577], [2.165533, 6.528133, 6.778489], [0.722051, 0.290245, 6.174713], [3.623153, 5.165282, 16.986126], [5.075849, 0.864871, 18.213637], [3.625613, 3.200114, 18.860058], [5.075849, 5.689351, 19.3938], [3.62508, -0.65519, 20.128977], [5.075849, 1.755956, 20.912753], [3.624568, 4.222314, 21.521392], [5.075849, 6.643693, 22.165925], [3.623644, 1.195073, 0.408592], [5.075849, 3.620182, 1.057877], [3.620648, 6.081871, 1.666301], [5.075849, 8.489896, 2.436412], [3.628696, 2.148563, 3.176353], [5.075849, 4.645832, 3.722346], [3.622681, 6.981398, 4.359082], [5.075849, 2.662177, 5.584763], [5.075849, 7.522981, 16.405782], [3.624736, 1.281027, 15.792233], [5.075849, 3.643838, 15.06967], [3.62214, 6.083068, 14.3223], [5.075849, -0.184881, 13.699253], [3.625689, 2.221018, 13.016009], [5.075849, 4.639658, 12.300269], [3.625886, 7.059983, 11.618474], [5.075849, 0.763717, 10.95189], [3.628477, 3.188298, 10.276711], [5.075849, 5.596153, 9.553735], [3.625138, 8.008118, 8.880102], [5.075849, 1.744225, 8.251603], [3.61406, 4.181017, 7.498518], [5.075849, 6.541437, 6.778328], [3.622043, 0.302548, 6.179436], [6.528545, 5.165282, 16.986126], [7.979024, 0.865884, 18.215808], [6.526085, 3.200114, 18.860058], [7.979548, 5.689952, 19.397041], [6.526618, -0.65519, 20.128977], [7.97774, 1.758386, 20.914851], [6.527131, 4.222314, 21.521392], [7.980153, 6.647063, 22.166518], [6.528054, 1.195073, 0.408592], [7.977613, 3.619994, 1.064713], [6.53105, 6.081871, 1.666301], [7.979633, 8.496495, 2.449169], [6.523002, 2.148563, 3.176353], [7.978304, 4.638926, 3.733225], [6.529017, 6.981398, 4.359082], [7.986751, 2.660677, 5.589104], [7.978129, 7.525294, 16.404942], [6.526962, 1.281027, 15.792233], [7.980176, 3.640458, 15.069621], [6.529559, 6.083068, 14.3223], [7.978132, -0.185146, 13.692011], [6.526009, 2.221018, 13.016009], [7.977193, 4.630723, 12.300748], [6.525812, 7.059983, 11.618474], [7.979836, 0.765259, 10.956054], [6.523221, 3.188298, 10.276711], [7.978874, 5.60539, 9.551275], [6.52656, 8.008118, 8.880102], [7.97884, 1.740926, 8.253307], [6.537638, 4.181017, 7.498518], [7.986165, 6.528133, 6.778489], [6.529655, 0.302548, 6.179436]]}}, {"cell": "clean Σ5(100) twist boundary", "dft_version": "0.2.0", "k_mesh": [4, 4, 2], "energy_eV": -760389.0121489483, "stress_GPa": [[1.06, -0.0286, 0.0035], [-0.0286, 1.1029, 0.0017], [0.0035, 0.0017, 0.3469]], "total_site_moment_bohr_magnetons": 0.0, "start_made_by": "relaxation in the learned potential PET-OMat", "start_angstrom": {"symbols": ["Ag", "Ag", "Ag", "Ag", "Ag", "Ag", "Ag", "Ag", "Ag", "Ag", "Ag", "Ag", "Ag", "Ag", "Ag", "Ag", "Ag", "Ag", "Ag", "Ag", "Ag", "Ag", "Ag", "Ag", "Ag", "Ag", "Ag", "Ag", "Ag", "Ag", "Ag", "Ag", "Ag", "Ag", "Ag", "Ag", "Ag", "Ag", "Ag", "Ag", "Ag", "Ag", "Ag", "Ag", "Ag", "Ag", "Ag", "Ag", "Ag", "Ag", "Ag", "Ag", "Ag", "Ag", "Ag", "Ag", "Ag", "Ag", "Ag", "Ag", "Ag", "Ag", "Ag", "Ag", "Ag", "Ag", "Ag", "Ag", "Ag", "Ag", "Ag", "Ag", "Ag", "Ag", "Ag", "Ag", "Ag", "Ag", "Ag", "Ag", "Ag", "Ag", "Ag", "Ag", "Ag", "Ag", "Ag", "Ag", "Ag", "Ag", "Ag", "Ag", "Ag", "Ag", "Ag", "Ag", "Ag", "Ag", "Ag", "Ag"], "cell": [[8.707596, -2.902532, 0.0], [2.902532, 8.707596, 0.0], [2.322026, 1.161013, 21.199068]], "positions": [[11.021211, 4.079211, 16.88076], [5.206446, 4.1582, 17.155065], [5.296016, 6.994522, 17.153913], [2.237293, 1.16633, 17.154943], [11.03289, 1.100667, 17.155405], [12.455213, 5.500447, 19.139728], [6.668747, 5.534104, 19.210138], [9.589259, 2.657854, 19.149111], [3.795747, 2.606174, 19.139265], [3.732892, 5.552141, 19.139755], [-0.008127, 0.016319, 0.010571], [8.709951, 0.014754, 0.010355], [8.705249, 2.922838, 0.026208], [5.210651, 4.075877, 21.194002], [2.883923, 5.822948, 0.010787], [1.460686, 1.498269, 2.080482], [10.183007, 1.446574, 2.080454], [10.120153, 4.392542, 2.080945], [4.32664, 4.340861, 2.071099], [7.247153, 1.464612, 2.010072], [2.894688, 2.919504, 4.33945], [2.883009, 5.898048, 4.064805], [11.678606, 5.832385, 4.065267], [8.619883, 0.004194, 4.066297], [8.709453, 2.840515, 4.065145], [4.288993, 7.327638, 14.664679], [9.570921, -0.274099, 14.938984], [9.044216, 3.734495, 14.664339], [11.366513, 2.102775, 14.664801], [4.868726, 3.152712, 14.665831], [9.279566, 1.719918, 12.680479], [2.859581, 2.92118, 12.670633], [11.018485, 4.080808, 12.609606], [4.670999, 5.236505, 12.680016], [12.765568, 6.440314, 12.679989], [11.311748, 2.048092, 10.610105], [4.931215, 3.218429, 10.609889], [4.352328, 7.274881, 10.625742], [9.563571, -0.276166, 10.594468], [8.984685, 3.780286, 10.610321], [4.636334, 5.278797, 8.539731], [1.150331, 0.558401, 8.540221], [9.2449, 1.762211, 8.540194], [2.897414, 2.917907, 8.610604], [11.056318, 4.077535, 8.549577], [9.626907, -0.328923, 6.555531], [9.047174, 3.846004, 6.554378], [2.549387, 4.89594, 6.555409], [4.871683, 3.26422, 6.555871], [4.344979, 7.272814, 6.281226], [5.216147, 1.176679, 16.88076], [11.01151, 7.060732, 17.155065], [8.198548, 1.189458, 17.153913], [8.042357, 4.068862, 17.154943], [8.130358, 6.905731, 17.155405], [6.650149, 2.597915, 19.139728], [9.571279, -0.27096, 19.210138], [6.686728, 8.462918, 19.149111], [9.600811, 5.508705, 19.139265], [6.635424, -0.252923, 19.139755], [5.796937, 2.918851, 0.010571], [5.807419, 5.819818, 0.010355], [2.900185, 0.020306, 0.026208], [11.015715, 6.978409, 21.194002], [5.786455, 0.017884, 0.010787], [7.26575, 4.400801, 2.080482], [7.280476, 7.251638, 2.080454], [4.315089, 1.49001, 2.080945], [7.229172, -1.464203, 2.071099], [4.344621, 7.269675, 2.010072], [8.699752, 5.822036, 4.33945], [5.785541, 0.092984, 4.064805], [5.873543, 2.929853, 4.065267], [5.717351, 5.809258, 4.066297], [2.904389, -0.062016, 4.065145], [7.191525, 1.522574, 14.664679], [6.668389, 5.530965, 14.938984], [3.239152, 0.831964, 14.664339], [8.463981, 7.907839, 14.664801], [10.673789, 6.055243, 14.665831], [6.377034, 7.524982, 12.680479], [8.664645, 5.823712, 12.670633], [5.213421, 1.178276, 12.609606], [7.573531, -0.568559, 12.680016], [6.960504, 3.537782, 12.679989], [5.506684, -0.85444, 10.610105], [10.736278, 6.120961, 10.609889], [7.25486, 1.469817, 10.625742], [6.661039, 5.528898, 10.594468], [3.179621, 0.877754, 10.610321], [7.538866, -0.526266, 8.539731], [6.955395, 3.460933, 8.540221], [6.342368, 7.567275, 8.540194], [8.702478, 5.820439, 8.610604], [5.251254, 1.175003, 8.549577], [6.724375, 5.476141, 6.555531], [3.24211, 0.943472, 6.554378], [5.451919, -0.909124, 6.555409], [10.676747, 6.166752, 6.555871], [7.247511, 1.46775, 6.281226]]}, "relaxed_by_dft_angstrom": {"symbols": ["Ag", "Ag", "Ag", "Ag", "Ag", "Ag", "Ag", "Ag", "Ag", "Ag", "Ag", "Ag", "Ag", "Ag", "Ag", "Ag", "Ag", "Ag", "Ag", "Ag", "Ag", "Ag", "Ag", "Ag", "Ag", "Ag", "Ag", "Ag", "Ag", "Ag", "Ag", "Ag", "Ag", "Ag", "Ag", "Ag", "Ag", "Ag", "Ag", "Ag", "Ag", "Ag", "Ag", "Ag", "Ag", "Ag", "Ag", "Ag", "Ag", "Ag", "Ag", "Ag", "Ag", "Ag", "Ag", "Ag", "Ag", "Ag", "Ag", "Ag", "Ag", "Ag", "Ag", "Ag", "Ag", "Ag", "Ag", "Ag", "Ag", "Ag", "Ag", "Ag", "Ag", "Ag", "Ag", "Ag", "Ag", "Ag", "Ag", "Ag", "Ag", "Ag", "Ag", "Ag", "Ag", "Ag", "Ag", "Ag", "Ag", "Ag", "Ag", "Ag", "Ag", "Ag", "Ag", "Ag", "Ag", "Ag", "Ag", "Ag"], "cell": [[8.707596, -2.902532, 0.0], [2.902532, 8.707596, 0.0], [2.322026, 1.161013, 21.199068]], "positions": [[11.021211, 4.079211, 16.88076], [5.206446, 4.1582, 17.155065], [5.296016, 6.994522, 17.153913], [2.237293, 1.16633, 17.154943], [11.03289, 1.100667, 17.155405], [12.455213, 5.500447, 19.139728], [6.668747, 5.534104, 19.210138], [9.58926, 2.657854, 19.149111], [3.795747, 2.606173, 19.139265], [3.732892, 5.552141, 19.139755], [-0.008127, 0.016319, 0.010571], [8.709951, 0.014754, 0.010355], [8.705249, 2.922838, 0.026208], [5.210651, 4.075877, 21.194002], [2.883923, 5.822948, 0.010787], [1.460686, 1.498269, 2.080482], [10.183007, 1.446574, 2.080455], [10.120153, 4.392542, 2.080945], [4.32664, 4.340861, 2.071099], [7.247153, 1.464611, 2.010072], [2.894688, 2.919504, 4.33945], [2.883009, 5.898048, 4.064805], [11.678607, 5.832385, 4.065267], [8.619883, 0.004194, 4.066297], [8.709453, 2.840515, 4.065145], [4.288993, 7.327638, 14.664679], [9.570921, -0.274099, 14.938984], [9.044217, 3.734495, 14.664339], [11.366513, 2.102775, 14.664801], [4.868726, 3.152711, 14.665831], [9.279566, 1.719918, 12.680479], [2.859581, 2.92118, 12.670633], [11.018485, 4.080808, 12.609606], [4.670999, 5.236505, 12.680016], [12.765568, 6.440314, 12.679989], [11.311748, 2.048092, 10.610105], [4.931215, 3.218429, 10.609889], [4.352328, 7.274881, 10.625742], [9.563571, -0.276166, 10.594468], [8.984685, 3.780286, 10.610321], [4.636334, 5.278797, 8.539731], [1.150331, 0.558401, 8.540221], [9.2449, 1.762211, 8.540194], [2.897414, 2.917907, 8.610604], [11.056318, 4.077535, 8.549577], [9.626907, -0.328923, 6.555531], [9.047174, 3.846004, 6.554379], [2.549387, 4.89594, 6.555409], [4.871683, 3.26422, 6.555871], [4.344979, 7.272814, 6.281226], [5.216147, 1.176679, 16.88076], [11.01151, 7.060732, 17.155065], [8.198548, 1.189458, 17.153913], [8.042357, 4.068862, 17.154943], [8.130358, 6.905731, 17.155405], [6.650149, 2.597915, 19.139728], [9.571279, -0.27096, 19.210138], [6.686728, 8.462918, 19.149111], [9.600811, 5.508705, 19.139265], [6.635424, -0.252923, 19.139755], [5.796937, 2.918851, 0.010571], [5.807419, 5.819818, 0.010355], [2.900185, 0.020306, 0.026208], [11.015715, 6.978409, 21.194002], [5.786455, 0.017884, 0.010787], [7.26575, 4.400801, 2.080482], [7.280475, 7.251638, 2.080455], [4.315089, 1.49001, 2.080945], [7.229172, -1.464203, 2.071099], [4.344621, 7.269675, 2.010072], [8.699752, 5.822036, 4.33945], [5.785541, 0.092984, 4.064805], [5.873543, 2.929853, 4.065267], [5.717351, 5.809258, 4.066297], [2.904389, -0.062017, 4.065145], [7.191525, 1.522574, 14.664679], [6.668389, 5.530965, 14.938984], [3.239153, 0.831963, 14.664339], [8.463981, 7.907839, 14.664801], [10.67379, 6.055243, 14.665831], [6.377034, 7.524982, 12.680479], [8.664645, 5.823712, 12.670633], [5.213421, 1.178276, 12.609606], [7.573531, -0.568559, 12.680016], [6.960504, 3.537782, 12.679989], [5.506684, -0.85444, 10.610105], [10.736279, 6.120961, 10.609889], [7.25486, 1.469817, 10.625742], [6.661039, 5.528898, 10.594468], [3.179621, 0.877754, 10.610321], [7.538866, -0.526267, 8.539731], [6.955395, 3.460933, 8.540221], [6.342368, 7.567275, 8.540194], [8.702478, 5.820439, 8.610604], [5.251254, 1.175003, 8.549577], [6.724375, 5.476141, 6.555531], [3.24211, 0.943472, 6.554379], [5.451919, -0.909124, 6.555409], [10.676747, 6.166752, 6.555871], [7.247511, 1.46775, 6.281226]]}}, {"cell": "Σ5(100) twist boundary with one W", "site": "in place of one Ag, 0.0 Å from site 3, with like sites only 2.85 Å apart, 12 neighbours at 2.84–2.99 Å and the next at 4.06, +1.7 µB", "energy_from_the_grain_eV": -0.082, "dft_version": "0.2.0", "k_mesh": [4, 4, 2], "energy_eV": -763178.8255093344, "stress_GPa": [[1.1786, -0.0278, -0.0081], [-0.0278, 1.168, -0.0214], [-0.0081, -0.0214, 0.3742]], "total_site_moment_bohr_magnetons": 1.88, "start_made_by": "relaxation in the learned potential PET-OMat", "start_angstrom": {"symbols": ["Ag", "Ag", "Ag", "Ag", "Ag", "Ag", "Ag", "Ag", "Ag", "Ag", "Ag", "Ag", "Ag", "Ag", "Ag", "Ag", "Ag", "Ag", "Ag", "Ag", "Ag", "Ag", "Ag", "Ag", "Ag", "Ag", "Ag", "Ag", "Ag", "Ag", "Ag", "Ag", "Ag", "Ag", "Ag", "Ag", "Ag", "Ag", "Ag", "Ag", "Ag", "Ag", "Ag", "Ag", "Ag", "Ag", "Ag", "Ag", "Ag", "Ag", "Ag", "Ag", "Ag", "Ag", "Ag", "Ag", "Ag", "Ag", "Ag", "Ag", "Ag", "Ag", "Ag", "Ag", "Ag", "Ag", "Ag", "Ag", "Ag", "Ag", "Ag", "Ag", "Ag", "Ag", "Ag", "Ag", "Ag", "Ag", "Ag", "Ag", "Ag", "W", "Ag", "Ag", "Ag", "Ag", "Ag", "Ag", "Ag", "Ag", "Ag", "Ag", "Ag", "Ag", "Ag", "Ag", "Ag", "Ag", "Ag", "Ag"], "cell": [[8.707596, -2.902532, 0.0], [2.902532, 8.707596, 0.0], [2.322026, 1.161013, 21.199068]], "positions": [[11.026895, 4.087163, 16.880365], [5.220479, 4.185078, 17.148359], [5.30754, 7.015964, 17.143051], [2.243801, 1.186237, 17.152342], [11.044166, 1.11928, 17.154641], [12.463368, 5.51809, 19.139034], [6.678327, 5.556494, 19.205471], [9.598005, 2.679126, 19.145398], [3.805507, 2.625787, 19.13807], [3.743811, 5.571205, 19.139248], [5.6e-05, 0.032637, 0.010879], [8.717813, 0.034664, 0.011807], [8.713035, 2.941763, 0.029651], [5.220285, 4.094908, 21.194522], [2.892634, 5.840294, 0.011268], [1.467369, 1.515529, 2.083223], [10.191268, 1.463233, 2.086304], [10.129585, 4.408497, 2.088174], [4.332773, 4.35829, 2.077526], [7.251853, 1.48189, 2.015481], [2.898242, 2.927286, 4.351081], [2.888232, 5.911126, 4.079512], [11.684884, 5.851443, 4.075804], [8.627992, 0.022737, 4.074981], [8.712922, 2.855949, 4.068117], [4.284132, 7.30635, 14.657749], [9.569083, -0.278929, 14.93823], [9.014665, 3.750095, 14.637658], [11.337812, 2.100533, 14.657565], [4.852709, 3.150872, 14.673238], [9.263374, 1.683377, 12.688104], [2.853529, 2.908066, 12.677467], [10.983637, 4.089908, 12.618072], [4.638351, 5.227909, 12.680992], [12.780541, 6.425011, 12.691839], [11.295591, 2.039031, 10.623455], [4.925302, 3.212262, 10.618809], [4.34466, 7.264648, 10.639797], [9.554053, -0.29608, 10.605542], [8.965099, 3.781105, 10.638893], [4.631612, 5.269368, 8.557612], [1.140342, 0.544652, 8.560173], [9.237036, 1.750291, 8.556772], [2.889715, 2.908566, 8.626945], [11.048683, 4.062635, 8.561393], [9.620755, -0.347391, 6.567691], [9.03923, 3.834509, 6.568345], [2.539326, 4.885691, 6.5653], [4.86479, 3.253464, 6.573193], [4.34309, 7.26782, 6.291036], [5.224372, 1.18884, 16.870411], [11.023442, 7.076374, 17.154434], [8.213585, 1.216301, 17.141449], [8.057839, 4.095407, 17.15245], [8.140569, 6.934061, 17.157356], [6.661768, 2.620495, 19.13405], [9.580725, -0.250742, 19.209581], [6.695393, 8.483093, 19.14491], [9.609951, 5.531229, 19.141679], [6.647081, -0.229177, 19.135483], [5.803887, 2.939003, 0.013873], [5.81565, 5.840537, 0.012511], [2.90926, 0.040599, 0.02537], [11.02454, 6.998769, 21.199026], [5.795335, 0.038315, 0.009553], [7.27147, 4.418563, 2.085251], [7.288198, 7.272939, 2.084391], [4.321972, 1.508138, 2.087883], [7.237968, -1.445869, 2.076757], [4.349903, 7.287599, 2.013789], [8.703804, 5.8323, 4.346172], [5.790109, 0.108537, 4.076179], [5.878238, 2.949669, 4.079119], [5.724929, 5.829594, 4.069199], [2.907592, -0.045151, 4.073035], [7.175289, 1.506276, 14.65821], [6.730083, 5.539586, 14.887123], [3.242598, 0.80517, 14.66828], [8.465682, 7.865648, 14.636078], [10.655068, 6.040006, 14.666955], [6.398972, 7.493148, 12.686463], [8.669894, 5.803346, 12.667938], [5.206185, 1.188456, 12.615722], [7.553873, -0.615494, 12.682651], [6.956631, 3.554218, 12.689438], [5.508023, -0.88356, 10.644612], [10.705117, 6.09852, 10.637107], [7.248113, 1.456927, 10.638585], [6.673066, 5.525134, 10.62337], [3.177785, 0.863452, 10.621334], [7.532516, -0.538982, 8.549676], [6.947929, 3.451265, 8.552032], [6.337465, 7.555275, 8.550549], [8.693212, 5.810801, 8.608618], [5.247104, 1.159533, 8.569542], [6.715718, 5.462867, 6.562417], [3.238643, 0.934329, 6.573041], [5.445977, -0.916553, 6.562866], [10.671764, 6.151145, 6.569816], [7.245824, 1.463642, 6.291008]]}, "relaxed_by_dft_angstrom": {"symbols": ["Ag", "Ag", "Ag", "Ag", "Ag", "Ag", "Ag", "Ag", "Ag", "Ag", "Ag", "Ag", "Ag", "Ag", "Ag", "Ag", "Ag", "Ag", "Ag", "Ag", "Ag", "Ag", "Ag", "Ag", "Ag", "Ag", "Ag", "Ag", "Ag", "Ag", "Ag", "Ag", "Ag", "Ag", "Ag", "Ag", "Ag", "Ag", "Ag", "Ag", "Ag", "Ag", "Ag", "Ag", "Ag", "Ag", "Ag", "Ag", "Ag", "Ag", "Ag", "Ag", "Ag", "Ag", "Ag", "Ag", "Ag", "Ag", "Ag", "Ag", "Ag", "Ag", "Ag", "Ag", "Ag", "Ag", "Ag", "Ag", "Ag", "Ag", "Ag", "Ag", "Ag", "Ag", "Ag", "Ag", "Ag", "Ag", "Ag", "Ag", "Ag", "W", "Ag", "Ag", "Ag", "Ag", "Ag", "Ag", "Ag", "Ag", "Ag", "Ag", "Ag", "Ag", "Ag", "Ag", "Ag", "Ag", "Ag", "Ag"], "cell": [[8.707596, -2.902532, 0.0], [2.902532, 8.707596, 0.0], [2.322026, 1.161013, 21.199068]], "positions": [[11.028083, 4.088312, 16.880651], [5.216373, 4.186867, 17.149316], [5.298328, 7.019836, 17.152614], [2.242004, 1.18595, 17.159504], [11.039795, 1.12443, 17.160551], [12.459397, 5.522286, 19.146742], [6.674935, 5.554713, 19.214388], [9.597939, 2.678726, 19.156949], [3.800787, 2.625897, 19.139802], [3.743293, 5.57042, 19.146001], [-0.000732, 0.032157, 0.013335], [8.717158, 0.032745, 0.014132], [8.716453, 2.941778, 0.033541], [5.216588, 4.09377, 21.197313], [2.891366, 5.842012, 0.013516], [1.46595, 1.512363, 2.078767], [10.190691, 1.463753, 2.086975], [10.132811, 4.407522, 2.095165], [4.33518, 4.358788, 2.071746], [7.252159, 1.482241, 2.011002], [2.898425, 2.925482, 4.351129], [2.89517, 5.905763, 4.075471], [11.685109, 5.851089, 4.074803], [8.63248, 0.022648, 4.070661], [8.71541, 2.85523, 4.070644], [4.290127, 7.307075, 14.664829], [9.571247, -0.275277, 14.950878], [9.017847, 3.739416, 14.654782], [11.348742, 2.096584, 14.666245], [4.857842, 3.150178, 14.680201], [9.269604, 1.691851, 12.689346], [2.85564, 2.908118, 12.676064], [10.998715, 4.07871, 12.617355], [4.649194, 5.22649, 12.680836], [12.77402, 6.427736, 12.689388], [11.298347, 2.039275, 10.617186], [4.925873, 3.211709, 10.611432], [4.344345, 7.265982, 10.631791], [9.552387, -0.295022, 10.599097], [8.968795, 3.773083, 10.627721], [4.627531, 5.268818, 8.544571], [1.143433, 0.546684, 8.547612], [9.237519, 1.747244, 8.544858], [2.8891, 2.909478, 8.616493], [11.048757, 4.064803, 8.555665], [9.6189, -0.348841, 6.555237], [9.041173, 3.833944, 6.56033], [2.536665, 4.887676, 6.552939], [4.86729, 3.255113, 6.562092], [4.344068, 7.267939, 6.280269], [5.223078, 1.191479, 16.878756], [11.015916, 7.075984, 17.156227], [8.2117, 1.219909, 17.149394], [8.061537, 4.099568, 17.161927], [8.133293, 6.938086, 17.169277], [6.65828, 2.624136, 19.137205], [9.577164, -0.253281, 19.218855], [6.694668, 8.482286, 19.155909], [9.609405, 5.532453, 19.14974], [6.65112, -0.229392, 19.142792], [5.804252, 2.938782, 0.015921], [5.818108, 5.838494, 0.01446], [2.910576, 0.041405, 0.022606], [11.02476, 6.997191, 21.211978], [5.793414, 0.03957, 0.011864], [7.274134, 4.414752, 2.089819], [7.286381, 7.272158, 2.085632], [4.322973, 1.506919, 2.086629], [7.237741, -1.445568, 2.07753], [4.352765, 7.287059, 2.008119], [8.705184, 5.82881, 4.35315], [5.791747, 0.103515, 4.072989], [5.87447, 2.945702, 4.075816], [5.729391, 5.82708, 4.067139], [2.906813, -0.041795, 4.068606], [7.180182, 1.502985, 14.666929], [6.706134, 5.536225, 14.914189], [3.237765, 0.813285, 14.677005], [8.462791, 7.873843, 14.65456], [10.670453, 6.044584, 14.672798], [6.385354, 7.505875, 12.687339], [8.669472, 5.803995, 12.669949], [5.204446, 1.180273, 12.613713], [7.561689, -0.598613, 12.685714], [6.950152, 3.537552, 12.689465], [5.505762, -0.876788, 10.633189], [10.712394, 6.101921, 10.627982], [7.247946, 1.456218, 10.632312], [6.664235, 5.522203, 10.615526], [3.175856, 0.862168, 10.613088], [7.529419, -0.53948, 8.541038], [6.949936, 3.450381, 8.54465], [6.336942, 7.55194, 8.542837], [8.691979, 5.810267, 8.606837], [5.244059, 1.162506, 8.56036], [6.713459, 5.461663, 6.555494], [3.242559, 0.932598, 6.560923], [5.445858, -0.915286, 6.554158], [10.673562, 6.149827, 6.561902], [7.244485, 1.463021, 6.281291]]}}, {"cell": "Σ5(100) twist boundary with one W", "site": "in place of one Ag, 0.0 Å from site 2, 12 neighbours at 2.97–3.01 Å and the next at 4.05, +2.4 µB", "energy_from_the_grain_eV": 0.089, "dft_version": "0.2.0", "k_mesh": [4, 4, 2], "energy_eV": -763178.6552105348, "stress_GPa": [[1.1452, -0.0233, -0.0031], [-0.0233, 1.1814, 0.0091], [-0.0031, 0.0091, 0.3296]], "total_site_moment_bohr_magnetons": 2.52, "start_made_by": "relaxation in the learned potential PET-OMat", "start_angstrom": {"symbols": ["Ag", "Ag", "Ag", "Ag", "Ag", "Ag", "Ag", "Ag", "Ag", "Ag", "Ag", "Ag", "Ag", "Ag", "Ag", "Ag", "Ag", "Ag", "Ag", "Ag", "Ag", "Ag", "Ag", "Ag", "Ag", "Ag", "Ag", "Ag", "Ag", "Ag", "Ag", "Ag", "Ag", "Ag", "Ag", "Ag", "Ag", "Ag", "Ag", "Ag", "Ag", "Ag", "Ag", "Ag", "Ag", "Ag", "Ag", "Ag", "Ag", "Ag", "W", "Ag", "Ag", "Ag", "Ag", "Ag", "Ag", "Ag", "Ag", "Ag", "Ag", "Ag", "Ag", "Ag", "Ag", "Ag", "Ag", "Ag", "Ag", "Ag", "Ag", "Ag", "Ag", "Ag", "Ag", "Ag", "Ag", "Ag", "Ag", "Ag", "Ag", "Ag", "Ag", "Ag", "Ag", "Ag", "Ag", "Ag", "Ag", "Ag", "Ag", "Ag", "Ag", "Ag", "Ag", "Ag", "Ag", "Ag", "Ag", "Ag"], "cell": [[8.707596, -2.902532, 0.0], [2.902532, 8.707596, 0.0], [2.322026, 1.161013, 21.199068]], "positions": [[11.021892, 4.086314, 16.885923], [5.216445, 4.126777, 17.158855], [5.288182, 6.988724, 17.154596], [2.281404, 1.188277, 17.163582], [11.015292, 1.121832, 17.160647], [12.459695, 5.513021, 19.135912], [6.669055, 5.544797, 19.207821], [9.58964, 2.667136, 19.146491], [3.808152, 2.608567, 19.124601], [3.736458, 5.563101, 19.134407], [-0.006396, 0.025444, 0.007227], [8.714203, 0.022775, 0.002146], [8.707867, 2.933856, 0.022818], [5.211338, 4.087082, 21.191673], [2.889593, 5.836715, 0.002001], [1.460696, 1.50893, 2.076096], [10.18328, 1.457066, 2.077894], [10.12333, 4.40082, 2.078993], [4.327513, 4.351508, 2.068704], [7.246911, 1.476904, 2.007566], [2.895964, 2.923897, 4.340602], [2.882558, 5.904899, 4.069046], [11.679259, 5.843026, 4.06691], [8.622004, 0.014438, 4.064969], [8.707082, 2.851239, 4.063178], [4.285816, 7.31732, 14.665088], [9.570289, -0.274133, 14.948678], [9.045475, 3.732388, 14.67088], [11.362312, 2.100779, 14.666649], [4.848702, 3.125762, 14.701029], [9.273464, 1.7166, 12.693238], [2.856682, 2.915936, 12.685112], [11.01658, 4.077885, 12.614357], [4.67269, 5.226798, 12.692923], [12.770804, 6.43779, 12.694817], [11.314069, 2.044477, 10.619086], [4.930423, 3.214507, 10.623183], [4.352911, 7.273567, 10.634888], [9.562966, -0.279522, 10.606043], [8.984392, 3.775771, 10.618805], [4.639163, 5.27444, 8.54732], [1.150665, 0.556284, 8.548915], [9.245559, 1.756818, 8.547239], [2.896839, 2.913871, 8.618679], [11.056817, 4.073072, 8.557526], [9.62575, -0.333748, 6.5571], [9.04825, 3.841736, 6.558538], [2.551718, 4.892351, 6.560031], [4.871814, 3.256345, 6.564879], [4.345181, 7.271981, 6.285309], [5.219131, 1.184204, 16.917046], [11.032782, 7.059109, 17.156717], [8.159382, 1.192296, 17.159549], [8.054983, 4.098343, 17.160986], [8.123719, 6.956018, 17.16453], [6.640921, 2.598217, 19.121924], [9.572269, -0.260619, 19.208527], [6.700025, 8.484575, 19.130872], [9.603472, 5.52036, 19.13645], [6.62941, -0.232654, 19.122615], [5.794598, 2.92732, 0.001751], [5.810138, 5.830417, 0.00637], [2.90188, 0.030874, 0.034744], [11.015622, 6.992307, 21.187924], [5.788745, 0.030536, 0.007978], [7.266901, 4.411781, 2.077372], [7.282617, 7.262929, 2.076391], [4.317582, 1.501458, 2.078261], [7.230948, -1.45311, 2.068795], [4.343752, 7.278084, 2.007734], [8.700396, 5.831201, 4.336894], [5.785855, 0.102843, 4.068688], [5.872303, 2.942351, 4.067353], [5.718276, 5.821512, 4.065115], [2.904178, -0.051467, 4.06442], [7.165778, 1.536386, 14.697652], [6.669785, 5.531641, 14.949091], [3.261899, 0.807047, 14.701825], [8.481115, 7.928903, 14.699064], [10.67693, 6.050933, 14.671104], [6.378777, 7.520899, 12.694494], [8.663625, 5.825924, 12.686473], [5.211965, 1.175236, 12.617192], [7.57502, -0.569529, 12.694508], [6.959002, 3.536817, 12.694961], [5.507958, -0.857742, 10.624452], [10.73358, 6.118083, 10.619112], [7.255141, 1.467698, 10.639177], [6.662265, 5.525807, 10.606178], [3.179243, 0.873669, 10.623966], [7.539353, -0.529697, 8.54746], [6.956192, 3.457981, 8.548256], [6.343894, 7.562812, 8.547765], [8.70055, 5.817428, 8.616966], [5.251867, 1.170212, 8.560879], [6.724547, 5.470153, 6.555091], [3.240801, 0.938768, 6.562107], [5.453141, -0.911393, 6.560318], [10.676068, 6.160796, 6.562693], [7.248935, 1.468077, 6.284754]]}, "relaxed_by_dft_angstrom": {"symbols": ["Ag", "Ag", "Ag", "Ag", "Ag", "Ag", "Ag", "Ag", "Ag", "Ag", "Ag", "Ag", "Ag", "Ag", "Ag", "Ag", "Ag", "Ag", "Ag", "Ag", "Ag", "Ag", "Ag", "Ag", "Ag", "Ag", "Ag", "Ag", "Ag", "Ag", "Ag", "Ag", "Ag", "Ag", "Ag", "Ag", "Ag", "Ag", "Ag", "Ag", "Ag", "Ag", "Ag", "Ag", "Ag", "Ag", "Ag", "Ag", "Ag", "Ag", "W", "Ag", "Ag", "Ag", "Ag", "Ag", "Ag", "Ag", "Ag", "Ag", "Ag", "Ag", "Ag", "Ag", "Ag", "Ag", "Ag", "Ag", "Ag", "Ag", "Ag", "Ag", "Ag", "Ag", "Ag", "Ag", "Ag", "Ag", "Ag", "Ag", "Ag", "Ag", "Ag", "Ag", "Ag", "Ag", "Ag", "Ag", "Ag", "Ag", "Ag", "Ag", "Ag", "Ag", "Ag", "Ag", "Ag", "Ag", "Ag", "Ag"], "cell": [[8.707596, -2.902532, 0.0], [2.902532, 8.707596, 0.0], [2.322026, 1.161013, 21.199068]], "positions": [[11.022671, 4.086833, 16.879555], [5.212785, 4.154392, 17.153498], [5.289254, 7.005, 17.154466], [2.255113, 1.184207, 17.15727], [11.029378, 1.122528, 17.159919], [12.453748, 5.517673, 19.144839], [6.668443, 5.544522, 19.214485], [9.59246, 2.663947, 19.157656], [3.801617, 2.611809, 19.133968], [3.74005, 5.565322, 19.143735], [-0.006778, 0.02598, 0.017262], [8.71449, 0.022604, 0.013362], [8.708546, 2.932732, 0.034762], [5.209662, 4.087091, 21.203318], [2.88587, 5.837841, 0.013699], [1.462547, 1.507176, 2.085084], [10.181194, 1.455483, 2.089215], [10.123961, 4.400806, 2.092072], [4.327763, 4.351871, 2.073083], [7.246335, 1.476995, 2.015989], [2.897884, 2.925737, 4.350157], [2.884519, 5.899671, 4.073606], [11.677009, 5.843166, 4.072177], [8.622506, 0.012248, 4.068839], [8.710556, 2.851226, 4.070667], [4.289214, 7.324672, 14.666463], [9.571601, -0.272314, 14.946616], [9.039745, 3.733792, 14.666496], [11.363723, 2.099564, 14.664221], [4.867143, 3.144901, 14.682457], [9.277287, 1.716819, 12.685514], [2.860127, 2.918379, 12.673955], [11.018931, 4.080349, 12.607082], [4.670411, 5.234532, 12.684927], [12.765598, 6.438043, 12.687369], [11.315075, 2.04498, 10.612306], [4.928466, 3.217932, 10.614615], [4.352604, 7.276453, 10.624706], [9.562557, -0.281602, 10.602805], [8.985893, 3.77237, 10.611894], [4.637043, 5.275556, 8.542028], [1.151658, 0.557674, 8.542854], [9.248322, 1.753752, 8.543953], [2.893863, 2.911508, 8.618302], [11.055516, 4.073586, 8.556792], [9.624977, -0.334389, 6.551105], [9.048511, 3.837896, 6.55807], [2.553129, 4.893663, 6.559515], [4.874417, 3.256334, 6.564483], [4.347845, 7.271003, 6.277809], [5.22026, 1.187082, 16.909911], [11.015434, 7.06272, 17.153532], [8.186166, 1.198344, 17.155334], [8.055725, 4.084714, 17.159439], [8.12509, 6.932309, 17.159726], [6.643885, 2.605503, 19.134982], [9.57116, -0.261557, 19.215302], [6.695283, 8.478758, 19.146188], [9.599253, 5.518029, 19.144271], [6.635194, -0.236575, 19.135096], [5.796733, 2.927046, 0.01308], [5.810649, 5.828251, 0.01754], [2.903036, 0.03011, 0.042068], [11.013688, 6.990092, 21.202003], [5.786918, 0.030199, 0.017816], [7.270588, 4.408192, 2.089773], [7.280003, 7.259648, 2.088078], [4.32056, 1.500135, 2.086479], [7.230278, -1.452871, 2.07384], [4.343085, 7.278872, 2.014161], [8.704598, 5.828841, 4.349412], [5.78606, 0.097266, 4.074196], [5.869296, 2.941919, 4.072976], [5.720571, 5.816889, 4.069613], [2.90481, -0.048818, 4.067278], [7.182528, 1.519884, 14.6799], [6.669032, 5.532867, 14.947222], [3.246756, 0.83013, 14.681383], [8.461671, 7.915265, 14.679285], [10.670443, 6.056981, 14.669328], [6.376161, 7.522753, 12.685625], [8.66331, 5.822838, 12.672975], [5.213846, 1.176477, 12.605884], [7.571534, -0.570572, 12.684482], [6.959722, 3.534022, 12.684808], [5.507863, -0.858936, 10.613666], [10.732032, 6.119495, 10.609648], [7.256086, 1.468684, 10.628412], [6.659483, 5.523891, 10.60093], [3.179462, 0.869787, 10.617607], [7.540561, -0.530656, 8.541648], [6.957267, 3.458648, 8.543528], [6.344575, 7.558855, 8.542035], [8.698591, 5.813998, 8.61471], [5.250151, 1.171738, 8.560257], [6.722003, 5.4704, 6.551714], [3.243951, 0.934437, 6.559677], [5.457768, -0.910552, 6.559897], [10.680275, 6.157805, 6.561716], [7.24943, 1.466367, 6.280064]]}}, {"cell": "Σ5(100) twist boundary with one W", "site": "in place of one Ag, 0.1 Å from site 1, with like sites only 2.71 Å apart, 10 neighbours at 2.69–2.94 Å and the next at 3.69, +1.9 µB", "energy_from_the_grain_eV": 0.172, "dft_version": "0.2.0", "k_mesh": [4, 4, 2], "energy_eV": -763178.5716863489, "stress_GPa": [[1.1205, -0.0137, -0.0079], [-0.0137, 1.1462, -0.0125], [-0.0079, -0.0125, 0.3344]], "total_site_moment_bohr_magnetons": 2.1, "start_made_by": "relaxation in the learned potential PET-OMat", "start_angstrom": {"symbols": ["Ag", "Ag", "Ag", "W", "Ag", "Ag", "Ag", "Ag", "Ag", "Ag", "Ag", "Ag", "Ag", "Ag", "Ag", "Ag", "Ag", "Ag", "Ag", "Ag", "Ag", "Ag", "Ag", "Ag", "Ag", "Ag", "Ag", "Ag", "Ag", "Ag", "Ag", "Ag", "Ag", "Ag", "Ag", "Ag", "Ag", "Ag", "Ag", "Ag", "Ag", "Ag", "Ag", "Ag", "Ag", "Ag", "Ag", "Ag", "Ag", "Ag", "Ag", "Ag", "Ag", "Ag", "Ag", "Ag", "Ag", "Ag", "Ag", "Ag", "Ag", "Ag", "Ag", "Ag", "Ag", "Ag", "Ag", "Ag", "Ag", "Ag", "Ag", "Ag", "Ag", "Ag", "Ag", "Ag", "Ag", "Ag", "Ag", "Ag", "Ag", "Ag", "Ag", "Ag", "Ag", "Ag", "Ag", "Ag", "Ag", "Ag", "Ag", "Ag", "Ag", "Ag", "Ag", "Ag", "Ag", "Ag", "Ag", "Ag"], "cell": [[8.707596, -2.902532, 0.0], [2.902532, 8.707596, 0.0], [2.322026, 1.161013, 21.199068]], "positions": [[11.038189, 4.072125, 16.888534], [5.262599, 4.218856, 17.146931], [5.374118, 7.100656, 17.109742], [2.300653, 1.223934, 17.214246], [11.088777, 1.104194, 17.146596], [12.525089, 5.520563, 19.118502], [6.713248, 5.570772, 19.19923], [9.63212, 2.669037, 19.146342], [3.832626, 2.633603, 19.117855], [3.784754, 5.585834, 19.127983], [0.03825, 0.03748, 0.012999], [8.754247, 0.037636, 0.008432], [8.755606, 2.938151, 0.021219], [5.255307, 4.100985, 21.184095], [2.933884, 5.845929, 0.010441], [1.502086, 1.514174, 2.076148], [10.227656, 1.466345, 2.07551], [10.165557, 4.410995, 2.085284], [4.374658, 4.360111, 2.068812], [7.281165, 1.484685, 2.007459], [2.912607, 2.926411, 4.337396], [2.930198, 5.907121, 4.065796], [11.717034, 5.856809, 4.079001], [8.657592, 0.028635, 4.053823], [8.75615, 2.850642, 4.070078], [4.226407, 7.314978, 14.678498], [9.628998, -0.349579, 15.015901], [8.991796, 3.724187, 14.662173], [11.297914, 2.101412, 14.658055], [4.784086, 3.131489, 14.705926], [9.227437, 1.700739, 12.689685], [2.813622, 2.895379, 12.687068], [10.970604, 4.076663, 12.624643], [4.621312, 5.219798, 12.69953], [12.720349, 6.425968, 12.698947], [11.267242, 2.033903, 10.628567], [4.883399, 3.205183, 10.62328], [4.305498, 7.261335, 10.637525], [9.520548, -0.289672, 10.607139], [8.938063, 3.770145, 10.624088], [4.590664, 5.265785, 8.546068], [1.107461, 0.547039, 8.551143], [9.208002, 1.750701, 8.55112], [2.857227, 2.911542, 8.616569], [11.015574, 4.063911, 8.561861], [9.589374, -0.341462, 6.562292], [8.997801, 3.840283, 6.574882], [2.501998, 4.892415, 6.546928], [4.835646, 3.251097, 6.554353], [4.328778, 7.264739, 6.286344], [5.169758, 1.186974, 16.89534], [11.114431, 7.043177, 17.167007], [8.231567, 1.20949, 17.136858], [8.084994, 4.088263, 17.17018], [8.214419, 6.90443, 17.147572], [6.687154, 2.618229, 19.129011], [9.614806, -0.249223, 19.209458], [6.740199, 8.494231, 19.137316], [9.654561, 5.520815, 19.14648], [6.688368, -0.237131, 19.128678], [5.837882, 2.938423, 0.000168], [5.856862, 5.841195, 0.006231], [2.945408, 0.045445, 0.019698], [11.064998, 6.992691, 21.191129], [5.825532, 0.038645, 0.007872], [7.312667, 4.410894, 2.077361], [7.324268, 7.26994, 2.071801], [4.355472, 1.51378, 2.083778], [7.270299, -1.447528, 2.068856], [4.38624, 7.291111, 2.009772], [8.720988, 5.825995, 4.340126], [5.824834, 0.102905, 4.065636], [5.913927, 2.953777, 4.079031], [5.763296, 5.833599, 4.057249], [2.948033, -0.049482, 4.064048], [7.145611, 1.50889, 14.677056], [6.642737, 5.519522, 14.938729], [3.19221, 0.763815, 14.728512], [8.411331, 7.903317, 14.651379], [10.598959, 6.059192, 14.701183], [6.327995, 7.511988, 12.674615], [8.621547, 5.814486, 12.677426], [5.160527, 1.168996, 12.620529], [7.537463, -0.576961, 12.697723], [6.899699, 3.524737, 12.700037], [5.464938, -0.863362, 10.617637], [10.695146, 6.111495, 10.625788], [7.209632, 1.458346, 10.632439], [6.614963, 5.512541, 10.6033], [3.134065, 0.865775, 10.619108], [7.497073, -0.538241, 8.54264], [6.909373, 3.448273, 8.553237], [6.302499, 7.555558, 8.548472], [8.665479, 5.815378, 8.621639], [5.20972, 1.162568, 8.55253], [6.687488, 5.46267, 6.568735], [3.194763, 0.937121, 6.567837], [5.407316, -0.91672, 6.54609], [10.643373, 6.148071, 6.558395], [7.229219, 1.460246, 6.286796]]}, "relaxed_by_dft_angstrom": {"symbols": ["Ag", "Ag", "Ag", "W", "Ag", "Ag", "Ag", "Ag", "Ag", "Ag", "Ag", "Ag", "Ag", "Ag", "Ag", "Ag", "Ag", "Ag", "Ag", "Ag", "Ag", "Ag", "Ag", "Ag", "Ag", "Ag", "Ag", "Ag", "Ag", "Ag", "Ag", "Ag", "Ag", "Ag", "Ag", "Ag", "Ag", "Ag", "Ag", "Ag", "Ag", "Ag", "Ag", "Ag", "Ag", "Ag", "Ag", "Ag", "Ag", "Ag", "Ag", "Ag", "Ag", "Ag", "Ag", "Ag", "Ag", "Ag", "Ag", "Ag", "Ag", "Ag", "Ag", "Ag", "Ag", "Ag", "Ag", "Ag", "Ag", "Ag", "Ag", "Ag", "Ag", "Ag", "Ag", "Ag", "Ag", "Ag", "Ag", "Ag", "Ag", "Ag", "Ag", "Ag", "Ag", "Ag", "Ag", "Ag", "Ag", "Ag", "Ag", "Ag", "Ag", "Ag", "Ag", "Ag", "Ag", "Ag", "Ag", "Ag"], "cell": [[8.707596, -2.902532, 0.0], [2.902532, 8.707596, 0.0], [2.322026, 1.161013, 21.199068]], "positions": [[11.035767, 4.093221, 16.883739], [5.257657, 4.178497, 17.156941], [5.345674, 7.03729, 17.143266], [2.285317, 1.202719, 17.160299], [11.074928, 1.125899, 17.152207], [12.50247, 5.524202, 19.126182], [6.710918, 5.560083, 19.216824], [9.632724, 2.677081, 19.161249], [3.827835, 2.623722, 19.122847], [3.782076, 5.576196, 19.140362], [0.03562, 0.035406, 0.016931], [8.754163, 0.033808, 0.017077], [8.754531, 2.941333, 0.030736], [5.252185, 4.095195, 21.195932], [2.928851, 5.84599, 0.016649], [1.504226, 1.50904, 2.083636], [10.226313, 1.464121, 2.081208], [10.166081, 4.412814, 2.091975], [4.372599, 4.360803, 2.076929], [7.283475, 1.485335, 2.016972], [2.911401, 2.926641, 4.349228], [2.92795, 5.903225, 4.069435], [11.713108, 5.85624, 4.083457], [8.663052, 0.026216, 4.058646], [8.757858, 2.853726, 4.075299], [4.25548, 7.32879, 14.688539], [9.594049, -0.312855, 14.972543], [8.992779, 3.722527, 14.666357], [11.308544, 2.104898, 14.655991], [4.804518, 3.143292, 14.694281], [9.230806, 1.704607, 12.684257], [2.817961, 2.903146, 12.67125], [10.979755, 4.07482, 12.621081], [4.624512, 5.227071, 12.693508], [12.721464, 6.422065, 12.685199], [11.265501, 2.035749, 10.620575], [4.883381, 3.210154, 10.61454], [4.308619, 7.258707, 10.627103], [9.519507, -0.290971, 10.60033], [8.941442, 3.76781, 10.619951], [4.592268, 5.263638, 8.541089], [1.108332, 0.545926, 8.546651], [9.208092, 1.748413, 8.546174], [2.856953, 2.911126, 8.615289], [11.014105, 4.063245, 8.560618], [9.587227, -0.340604, 6.561905], [9.000316, 3.837348, 6.57288], [2.507318, 4.894479, 6.546864], [4.84063, 3.246621, 6.555142], [4.330678, 7.262481, 6.280411], [5.211508, 1.176586, 16.88388], [11.066087, 7.078562, 17.156002], [8.234584, 1.227236, 17.140377], [8.087738, 4.094132, 17.173551], [8.18849, 6.914003, 17.153436], [6.690757, 2.617423, 19.142963], [9.610242, -0.250536, 19.214592], [6.729265, 8.488955, 19.145196], [9.646858, 5.531553, 19.154008], [6.679674, -0.230225, 19.138305], [5.837905, 2.940146, 0.020088], [5.85321, 5.84125, 0.017883], [2.944483, 0.043557, 0.030046], [11.060972, 6.996633, 21.202478], [5.826611, 0.041978, 0.017635], [7.313139, 4.410245, 2.08901], [7.322635, 7.270561, 2.079546], [4.355316, 1.514956, 2.098013], [7.27279, -1.445908, 2.073083], [4.383676, 7.29145, 2.015174], [8.718554, 5.82548, 4.350839], [5.827822, 0.097272, 4.068906], [5.912163, 2.953673, 4.085179], [5.764342, 5.830703, 4.060761], [2.950908, -0.050973, 4.071924], [7.15646, 1.496291, 14.672039], [6.642254, 5.516929, 14.944841], [3.212427, 0.800499, 14.66413], [8.41466, 7.890478, 14.649935], [10.619052, 6.056929, 14.688497], [6.333952, 7.5073, 12.668323], [8.627212, 5.808642, 12.672756], [5.174434, 1.170827, 12.603779], [7.535814, -0.577575, 12.684358], [6.903338, 3.52341, 12.694326], [5.466933, -0.865755, 10.612386], [10.695527, 6.10811, 10.620547], [7.213201, 1.46223, 10.622542], [6.618631, 5.51104, 10.600249], [3.135551, 0.863074, 10.612237], [7.495503, -0.539497, 8.539997], [6.912213, 3.450674, 8.549798], [6.304639, 7.551204, 8.543648], [8.664629, 5.815141, 8.621544], [5.2093, 1.163254, 8.552114], [6.686578, 5.462726, 6.563941], [3.195428, 0.934102, 6.566554], [5.410117, -0.913349, 6.545775], [10.64711, 6.145558, 6.559293], [7.232347, 1.459769, 6.280491]]}}], "run_times": ["r²SCAN equation of state in the DFT code (1 atoms): 14 s on 16 vCPUs (Intel Xeon).", "vibrations with the learned potential PET-OMat (108 atoms): 63 s on 16 vCPUs (Intel Xeon).", "search for sites, and vibrations, with the learned potential PET-OMat, 4 runs (88 to 108 atoms): 118 to 261 s each on 16 vCPUs (AMD EPYC).", "r²SCAN relaxation, 4 runs (88 to 108 atoms): 119 to 204 s each on 16 vCPUs (AMD EPYC, Intel Xeon).", "r²SCAN relaxation, 11 runs (88 to 108 atoms): 401 to 1,227 s each on 60 vCPUs (AMD EPYC).", "search for the boundary's structure with the learned potential PET-OMat, 3 runs (88 to 100 atoms): 48 to 56 s each on 16 vCPUs (Intel Xeon)."]}